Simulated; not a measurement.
{"material": "TiB₂ on AlAs(001)", "family": "semiconductors under one contact", "design": {"semiconductor": "AlAs", "face": "(001)", "contact": "TiB2"}, "name": "TiB₂ on AlAs(001)", "semiconductor": "AlAs", "semiconductor_face": "(001)", "contact": "TiB2", "contact_structure": "AlB₂ type", "contact_space_group": "P6/mmm", "spin": "none, so any magnetic order is left out", "terminating_element": null, "segregated_element": null, "method": "Periodic cells of alternating semiconductor and contact, each with two interfaces and its own orientation of the contact, which takes the strain. The learned potential PET-MAD chose each cell's endings and arrangement. Our DFT code then relaxed all but the semiconductor's middle in r²SCAN (PAW, 480 eV). A barrier joins r²SCAN's Fermi level to the bulk's HSE06 band edges through the electrostatic potential in that middle, with spin–orbit coupling in the valence edge. It and the interface energy are means of the cell's two interfaces. The interface energy is against the bulk semiconductor and the strained contact, whose strain energy is the learned potential's, at the chemical potentials given, which are in the middle of any range that is left free, and against the pure element for any added atoms. That with no reservoir has each cell at the potentials that favour it least, of those that the two crystals allow. A relaxation has settled once its forces are under 0.12 eV/Å and the next step promises under 0.03 eV, or once they are under 0.35 eV/Å and two steps have gained under 0.03 eV.", "check_against_measurements": {"summary": "The calculated electron barriers were compared with 84 published values, for cleanly laid metals and a few silicides on 16 semiconductors, and their difference between two semiconductors under one contact was 0.42 eV off (root mean square), or 0.38 eV without two partly finished cases. Diamond, SiC, GaN and ZnO were then set aside, as their barriers had been 0.6 to 1.2 eV off in separate checks of changing the contact, and on the other eleven it was 0.30 eV off, against 0.58 eV for predicting none, with barriers that were 0.16 eV too low on average, and nearly 0.4 eV on ZnS, ZnTe and CdTe. The difference between two contacts on one III–V crystal was worse than predicting none, and so was that between two nitrides or other such compounds on Si or Ge. On Ge, counting a later comparison, six of the seven contacts that were calculated under 0.35 eV measure 0.49 to 0.60. The ordered alloys, InAs, GaSb, AlSb, AlP, BP, BAs, BeTe, CdSe, the polar faces of CdS, compound contacts on any of these but Si and Ge, hole barriers, interface energies and the effect of changing the face are unchecked.", "properties": {"electron barrier": {"bar": "missed, with an error in a change of 0.42 eV, against a bar of 0.40 and 1.50 for predicting no change, once two partly finished cases are counted", "least_change_taken_as_resolved": "0.45 eV"}}, "failed": {"a barrier's change between two contacts on one III–V crystal": "an error in a change of 0.22 eV, against a bar of 0.40 and 0.17 for predicting no change", "a barrier's change between two nitrides or other such compounds on Si or Ge": "an error in a change of 0.36 eV, against a bar of 0.40 and 0.26 for predicting no change"}}, "notes": ["arsenic's chemical potential is against its layers as r²SCAN relaxed them, which lie much further apart than in grey arsenic", "every interface is clean and at 0 K; the search lets the outer 3 to 4 Å of each crystal mix, which for a reactive metal can take up most or all of the contact, as that may be only 11 Å thick", "the search is short and can miss the lowest arrangement, and the barriers have no image lowering or band bending", "the k-mesh is shifted to leave out the zone's centre, so states at a band's very edge aren't sampled; a negative barrier means that the Fermi level lies in the band, and its size is rough", "VASP supplied the band edges' small steps from the k-mesh to the true extrema, and the spin–orbit shift"], "caution": "Some of these results are doubtful; see the notes after them.", "electron_barrier_eV": 0.72, "hole_barrier_eV": 1.27, "hse06_band_gap_eV": 1.99, "interface_energy_J_per_m2": 2.4, "interface_energy_with_no_reservoir_J_per_m2": 4.32, "values_are": "means over the cells", "cells_without_a_result": 0, "barrier_standard_error_eV": 0.07, "barrier_standard_error_is": "from the 0.14 eV by which such a contact's cells usually scatter", "chemical_potentials_against_the_elements_eV": {"Al": -0.63, "As": -0.63, "Ti": -1.68, "B": -0.84}, "cells": [{"contact_face": "(0001)", "contact_strains_percent": [4.3, -2.6], "area_angstrom2": 96.7, "formula": "Al48As55B96Ti60", "electron_barrier_eV": 0.76, "hole_barrier_eV": 1.24, "interface_energy_J_per_m2": 2.14, "k_mesh": [4, 4, 1], "largest_force_eV_per_angstrom": 0.082, "relaxation_settled": true, "thickest_mixed_layer_angstrom": 0.0, "contact_atoms": 156, "contact_atoms_over_3.6_angstrom_from_the_semiconductors": 119, "structure_from_the_learned_potential": {"lattice_angstrom": [[4.014, 8.028, 0.0], [-8.028, 8.028, 0.0], [0.391, -3.197, 39.312]], "species": ["Ti", "Ti", "Ti", "Ti", "Ti", "Ti", "Ti", "Ti", "Ti", "Ti", "Ti", "Ti", "B", "B", "B", "B", "B", "B", "B", "B", "B", "B", "B", "B", "B", "B", "B", "B", "B", "B", "B", "B", "B", "B", "B", "B", "Ti", "Ti", "Ti", "Ti", "Ti", "Ti", "Ti", "Ti", "Ti", "Ti", "Ti", "Ti", "As", "As", "As", "As", "As", "As", "Al", "Al", "Al", "Al", "Al", "Al", "As", "As", "As", "As", "As", "As", "Al", "Al", "Al", "Al", "Al", "Al", "As", "As", "As", "As", "As", "As", "Al", "Al", "Al", "Al", "Al", "Al", "As", "As", "As", "As", "As", "As", "Al", "Al", "Al", "Al", "Al", "Al", "As", "As", "As", "As", "As", "As", "Al", "Al", "Al", "Al", "Al", "Al", "As", "As", "As", "As", "As", "As", "Al", "Al", "Al", "Al", "Al", "Al", "As", "As", "As", "As", "As", "As", "Al", "Al", "Al", "Al", "Al", "Al", "As", "As", "As", "As", "As", "As", "Al", "Al", "Al", "Al", "Al", "Al", "As", "As", "As", "As", "As", "As", "As", "Ti", "Ti", "Ti", "Ti", "Ti", "Ti", "Ti", "Ti", "Ti", "Ti", "Ti", "Ti", "B", "B", "B", "B", "B", "B", "B", "B", "B", "B", "B", "B", "B", "B", "B", "B", "B", "B", "B", "B", "B", "B", "B", "B", "Ti", "Ti", "Ti", "Ti", "Ti", "Ti", "Ti", "Ti", "Ti", "Ti", "Ti", "Ti", "B", "B", "B", "B", "B", "B", "B", "B", "B", "B", "B", "B", "B", "B", "B", "B", "B", "B", "B", "B", "B", "B", "B", "B", "Ti", "Ti", "Ti", "Ti", "Ti", "Ti", "Ti", "Ti", "Ti", "Ti", "Ti", "Ti", "B", "B", "B", "B", "B", "B", "B", "B", "B", "B", "B", "B", "B", "B", "B", "B", "B", "B", "B", "B", "B", "B", "B", "B"], "cartesian_positions_angstrom": [[-3.547, 5.741, -16.423], [-0.542, 5.737, -16.418], [-2.545, 13.774, -16.412], [2.466, 5.741, -16.408], [-0.876, 11.088, -16.407], [-2.213, 8.427, -16.405], [-1.879, 3.048, -16.402], [-3.889, 11.094, -16.4], [0.797, 8.419, -16.397], [1.129, 3.056, -16.393], [-5.222, 8.421, -16.394], [-0.204, 0.387, -16.388], [-1.984, 4.826, -14.848], [-2.104, 6.646, -14.849], [-0.968, 12.888, -14.83], [-2.434, 11.999, -14.825], [0.89, 6.624, -14.822], [-5.098, 6.633, -14.822], [-3.437, 3.936, -14.819], [-3.997, 12.9, -14.811], [1.006, 4.849, -14.808], [-5.458, 11.991, -14.803], [-4.11, 14.653, -14.805], [-3.647, 7.536, -14.8], [-0.441, 3.93, -14.796], [-0.655, 7.533, -14.798], [-3.777, 9.315, -14.788], [0.689, 10.194, -14.785], [2.355, 7.514, -14.782], [-2.321, 10.213, -14.78], [-0.314, 2.16, -14.777], [-0.774, 9.311, -14.777], [-6.658, 7.52, -14.772], [-5.329, 10.204, -14.76], [2.24, 9.296, -14.748], [-6.782, 9.3, -14.744], [-3.454, 5.713, -13.329], [-0.626, 5.722, -13.315], [-3.888, 11.188, -13.285], [-0.886, 11.174, -13.273], [-2.496, 13.757, -13.262], [1.111, 3.109, -13.245], [2.426, 5.737, -13.255], [0.782, 8.355, -13.239], [-0.192, 0.315, -13.226], [-5.156, 8.353, -13.209], [-2.229, 8.426, -13.205], [-1.898, 3.071, -13.174], [-4.655, 6.167, -11.352], [0.558, 6.345, -11.352], [0.11, 9.95, -11.322], [-4.043, 14.319, -11.315], [-0.086, 2.009, -11.298], [-3.982, 9.703, -11.29], [-2.012, 5.861, -10.691], [-6.038, 9.995, -9.929], [-1.956, 9.951, -9.9], [-1.996, 2.012, -9.775], [2.189, 6.081, -9.678], [-2.26, 14.079, -9.658], [-1.976, 7.812, -8.742], [-2.026, 4.177, -8.698], [-5.983, 11.998, -8.498], [-2.047, 11.97, -8.488], [-6.073, 8.09, -8.388], [2.046, 8.077, -8.343], [-3.922, 7.977, -7.184], [-0.052, 4.074, -7.176], [-3.976, 4.039, -7.151], [-0.086, 7.997, -7.135], [-4.017, 11.974, -7.022], [0.005, 0.056, -6.933], [-0.01, 2.109, -5.659], [-0.006, 6.023, -5.688], [-0.008, 10.037, -5.731], [-4.009, 6.017, -5.7], [-3.999, 9.952, -5.68], [-4.011, 14.024, -5.658], [-2.007, 14.048, -4.257], [-6.021, 10.034, -4.257], [2.007, 6.021, -4.257], [-2.007, 2.007, -4.257], [-2.007, 6.021, -4.257], [-2.007, 10.034, -4.257], [-6.021, 8.028, -2.838], [2.007, 4.014, -2.838], [2.007, 8.028, -2.838], [-2.007, 4.014, -2.838], [-2.007, 8.028, -2.838], [-2.007, 12.041, -2.838], [-4.014, 4.014, -1.419], [-4.014, 8.028, -1.419], [-4.014, 12.041, -1.419], [0.0, 0.0, -1.419], [0.0, 4.014, -1.419], [0.0, 8.028, -1.419], [-4.014, 6.021, 0.0], [-4.014, 10.034, 0.0], [-4.014, 14.048, 0.0], [0.0, 2.007, 0.0], [0.0, 6.021, 0.0], [0.0, 10.034, 0.0], [2.007, 10.034, 1.419], [-2.007, 6.021, 1.419], [-2.007, 10.034, 1.419], [-6.021, 6.021, 1.419], [-6.021, 10.034, 1.419], [2.007, 6.021, 1.419], [-2.007, 4.014, 2.838], [-2.007, 8.028, 2.838], [-2.007, 12.041, 2.838], [-6.021, 8.028, 2.838], [2.007, 4.014, 2.838], [2.007, 8.028, 2.838], [0.0, 0.0, 4.257], [0.0, 4.014, 4.257], [0.0, 8.028, 4.257], [-4.014, 4.014, 4.257], [-4.014, 8.028, 4.257], [-4.014, 12.041, 4.257], [0.023, 2.019, 5.707], [0.007, 5.998, 5.681], [-0.008, 10.056, 5.688], [-4.007, 6.0, 5.679], [-4.024, 10.054, 5.692], [-4.026, 14.038, 5.68], [-2.012, 14.058, 7.066], [2.004, 5.969, 7.108], [-2.009, 2.03, 7.087], [-2.021, 10.095, 7.098], [-1.998, 5.931, 7.084], [-5.998, 10.086, 7.155], [-2.009, 7.997, 8.37], [-6.009, 8.015, 8.485], [1.996, 8.014, 8.434], [-2.057, 12.115, 8.58], [1.982, 4.045, 8.679], [-1.974, 3.97, 8.626], [-0.026, 0.234, 9.866], [-3.944, 7.974, 9.81], [-0.054, 7.986, 9.783], [-0.04, 12.046, 9.961], [-0.02, 3.878, 10.219], [-4.015, 12.128, 10.11], [1.267, 1.875, 11.359], [-0.482, 9.938, 11.27], [-3.645, 9.921, 11.292], [-4.039, 14.414, 11.361], [-3.684, 6.06, 11.338], [-0.07, 6.114, 11.365], [2.37, 9.755, 11.395], [-3.536, 7.927, 13.24], [-1.83, 5.272, 13.234], [-0.467, 7.925, 13.253], [-6.57, 7.898, 13.25], [2.544, 7.877, 13.269], [-2.149, 10.573, 13.298], [-5.188, 10.576, 13.313], [-0.856, 13.213, 13.339], [0.876, 10.579, 13.35], [-0.176, 2.579, 13.361], [1.232, 5.197, 13.307], [-3.816, 13.166, 13.389], [-1.936, 7.015, 14.789], [-4.953, 7.007, 14.806], [-2.056, 8.785, 14.806], [-5.076, 8.782, 14.811], [-3.398, 6.121, 14.827], [-3.272, 4.348, 14.835], [-0.053, 0.756, 14.83], [0.962, 8.785, 14.828], [1.081, 7.005, 14.82], [-0.708, 11.454, 14.854], [-2.394, 14.133, 14.846], [-3.61, 9.67, 14.848], [-0.379, 6.12, 14.83], [-3.941, 15.025, 14.853], [-0.593, 9.677, 14.854], [-1.719, 3.458, 14.845], [-6.624, 9.676, 14.86], [-0.264, 4.355, 14.842], [2.635, 6.1, 14.854], [-3.724, 11.433, 14.87], [-2.267, 12.337, 14.883], [1.287, 3.432, 14.859], [2.415, 9.682, 14.874], [-5.282, 12.342, 14.881], [-3.5, 7.894, 16.436], [-0.489, 7.894, 16.437], [-6.508, 7.893, 16.448], [-4.832, 5.224, 16.452], [-1.826, 5.233, 16.443], [-2.159, 10.56, 16.456], [2.522, 7.891, 16.451], [0.851, 10.573, 16.454], [-5.174, 10.561, 16.461], [-3.831, 13.243, 16.463], [1.183, 5.223, 16.455], [-0.156, 2.547, 16.462], [-3.725, 11.458, 18.071], [-2.053, 8.783, 18.062], [-0.381, 6.111, 18.064], [1.292, 3.433, 18.071], [-5.064, 8.782, 18.066], [-3.39, 6.111, 18.064], [-1.718, 3.436, 18.066], [-0.046, 0.755, 18.068], [-2.386, 14.136, 18.069], [-0.714, 11.461, 18.067], [0.957, 8.784, 18.064], [2.631, 6.108, 18.071], [-3.606, 9.678, 18.068], [-1.933, 7.007, 18.06], [-0.261, 4.332, 18.068], [-6.617, 9.679, 18.071], [-4.943, 7.006, 18.064], [-3.27, 4.332, 18.064], [2.415, 9.681, 18.069], [-3.939, 15.032, 18.07], [-2.266, 12.355, 18.071], [-0.594, 9.68, 18.065], [1.078, 7.006, 18.065], [-5.278, 12.355, 18.074], [-5.169, 10.569, 19.681], [-3.497, 7.894, 19.678], [-1.824, 5.222, 19.676], [-0.152, 2.543, 19.68], [-6.507, 7.893, 19.682], [-4.834, 5.221, 19.681], [0.852, 10.571, 19.676], [2.524, 7.893, 19.68], [-3.83, 13.246, 19.685], [-2.158, 10.57, 19.678], [-0.487, 7.894, 19.676], [1.186, 5.22, 19.682], [-3.723, 11.461, 21.293], [-2.052, 8.786, 21.287], [-0.379, 6.109, 21.289], [1.294, 3.433, 21.29], [-5.063, 8.784, 21.293], [-3.39, 6.11, 21.29], [-1.716, 3.434, 21.283], [-0.045, 0.753, 21.292], [-2.385, 14.135, 21.298], [-0.712, 11.462, 21.287], [0.96, 8.783, 21.286], [2.632, 6.105, 21.296], [-3.604, 9.681, 21.291], [-1.932, 7.007, 21.288], [-0.258, 4.331, 21.29], [-6.615, 9.678, 21.292], [-4.942, 7.005, 21.295], [-3.268, 4.332, 21.288], [2.417, 9.678, 21.285], [-3.938, 15.029, 21.296], [-2.264, 12.358, 21.295], [-0.593, 9.68, 21.285], [1.079, 7.004, 21.29], [-5.275, 12.356, 21.295]]}, "structure_relaxed_in_r2scan": {"lattice_angstrom": [[4.014, 8.028, 0.0], [-8.028, 8.028, 0.0], [0.384, -3.207, 39.294]], "species": ["Ti", "Ti", "Ti", "Ti", "Ti", "Ti", "Ti", "Ti", "Ti", "Ti", "Ti", "Ti", "B", "B", "B", "B", "B", "B", "B", "B", "B", "B", "B", "B", "B", "B", "B", "B", "B", "B", "B", "B", "B", "B", "B", "B", "Ti", "Ti", "Ti", "Ti", "Ti", "Ti", "Ti", "Ti", "Ti", "Ti", "Ti", "Ti", "As", "As", "As", "As", "As", "As", "Al", "Al", "Al", "Al", "Al", "Al", "As", "As", "As", "As", "As", "As", "Al", "Al", "Al", "Al", "Al", "Al", "As", "As", "As", "As", "As", "As", "Al", "Al", "Al", "Al", "Al", "Al", "As", "As", "As", "As", "As", "As", "Al", "Al", "Al", "Al", "Al", "Al", "As", "As", "As", "As", "As", "As", "Al", "Al", "Al", "Al", "Al", "Al", "As", "As", "As", "As", "As", "As", "Al", "Al", "Al", "Al", "Al", "Al", "As", "As", "As", "As", "As", "As", "Al", "Al", "Al", "Al", "Al", "Al", "As", "As", "As", "As", "As", "As", "Al", "Al", "Al", "Al", "Al", "Al", "As", "As", "As", "As", "As", "As", "As", "Ti", "Ti", "Ti", "Ti", "Ti", "Ti", "Ti", "Ti", "Ti", "Ti", "Ti", "Ti", "B", "B", "B", "B", "B", "B", "B", "B", "B", "B", "B", "B", "B", "B", "B", "B", "B", "B", "B", "B", "B", "B", "B", "B", "Ti", "Ti", "Ti", "Ti", "Ti", "Ti", "Ti", "Ti", "Ti", "Ti", "Ti", "Ti", "B", "B", "B", "B", "B", "B", "B", "B", "B", "B", "B", "B", "B", "B", "B", "B", "B", "B", "B", "B", "B", "B", "B", "B", "Ti", "Ti", "Ti", "Ti", "Ti", "Ti", "Ti", "Ti", "Ti", "Ti", "Ti", "Ti", "B", "B", "B", "B", "B", "B", "B", "B", "B", "B", "B", "B", "B", "B", "B", "B", "B", "B", "B", "B", "B", "B", "B", "B"], "cartesian_positions_angstrom": [[-3.544, 5.748, -16.424], [-0.536, 5.744, -16.419], [-2.544, 13.781, -16.406], [2.474, 5.745, -16.4], [-0.871, 11.099, -16.398], [-2.208, 8.438, -16.399], [-1.875, 3.054, -16.396], [-3.884, 11.103, -16.388], [0.801, 8.427, -16.394], [1.133, 3.062, -16.381], [-5.216, 8.432, -16.385], [-0.201, 0.397, -16.382], [-1.98, 4.833, -14.836], [-2.096, 6.648, -14.842], [-0.963, 12.896, -14.813], [-2.431, 12.01, -14.801], [0.89, 6.626, -14.815], [-5.092, 6.639, -14.814], [-3.435, 3.947, -14.797], [-3.992, 12.91, -14.792], [1.012, 4.854, -14.791], [-5.455, 12.001, -14.776], [-4.11, 14.659, -14.796], [-3.637, 7.54, -14.798], [-0.442, 3.938, -14.781], [-0.647, 7.537, -14.798], [-3.773, 9.324, -14.777], [0.691, 10.205, -14.771], [2.358, 7.523, -14.782], [-2.318, 10.223, -14.753], [-0.309, 2.167, -14.766], [-0.768, 9.314, -14.769], [-6.657, 7.532, -14.758], [-5.324, 10.215, -14.746], [2.244, 9.301, -14.744], [-6.779, 9.304, -14.738], [-3.448, 5.733, -13.325], [-0.627, 5.739, -13.312], [-3.885, 11.189, -13.268], [-0.88, 11.174, -13.252], [-2.486, 13.778, -13.262], [1.097, 3.093, -13.239], [2.414, 5.773, -13.246], [0.783, 8.365, -13.241], [-0.205, 0.32, -13.22], [-5.13, 8.357, -13.216], [-2.227, 8.42, -13.199], [-1.887, 3.055, -13.17], [-4.636, 6.115, -11.338], [0.522, 6.338, -11.339], [0.116, 9.935, -11.316], [-4.048, 14.249, -11.32], [-0.08, 2.004, -11.287], [-3.976, 9.699, -11.282], [-2.023, 5.835, -10.745], [-6.033, 10.012, -9.954], [-1.958, 9.967, -9.918], [-1.99, 2.001, -9.787], [2.184, 6.064, -9.693], [-2.267, 14.068, -9.666], [-1.974, 7.818, -8.748], [-2.028, 4.166, -8.694], [-5.991, 11.995, -8.48], [-2.046, 11.968, -8.472], [-6.069, 8.094, -8.403], [2.047, 8.067, -8.349], [-3.92, 7.981, -7.192], [-0.061, 4.067, -7.172], [-3.973, 4.036, -7.148], [-0.087, 7.997, -7.14], [-4.018, 11.976, -7.022], [0.01, 0.054, -6.948], [-0.009, 2.102, -5.652], [-0.006, 6.022, -5.681], [-0.006, 10.034, -5.719], [-4.009, 6.02, -5.695], [-4.003, 9.953, -5.672], [-4.011, 14.026, -5.652], [-2.007, 14.048, -4.257], [-6.021, 10.034, -4.257], [2.007, 6.021, -4.257], [-2.007, 2.007, -4.257], [-2.007, 6.021, -4.257], [-2.007, 10.034, -4.257], [-6.021, 8.028, -2.838], [2.007, 4.014, -2.838], [2.007, 8.028, -2.838], [-2.007, 4.014, -2.838], [-2.007, 8.028, -2.838], [-2.007, 12.041, -2.838], [-4.014, 4.014, -1.419], [-4.014, 8.028, -1.419], [-4.014, 12.041, -1.419], [0.0, 0.0, -1.419], [0.0, 4.014, -1.419], [0.0, 8.028, -1.419], [-4.014, 6.021, 0.0], [-4.014, 10.034, 0.0], [-4.014, 14.048, 0.0], [0.0, 2.007, 0.0], [0.0, 6.021, 0.0], [0.0, 10.034, 0.0], [2.007, 10.034, 1.419], [-2.007, 6.021, 1.419], [-2.007, 10.034, 1.419], [-6.021, 6.021, 1.419], [-6.021, 10.034, 1.419], [2.007, 6.021, 1.419], [-2.007, 4.014, 2.838], [-2.007, 8.028, 2.838], [-2.007, 12.041, 2.838], [-6.021, 8.028, 2.838], [2.007, 4.014, 2.838], [2.007, 8.028, 2.838], [0.0, 0.0, 4.257], [0.0, 4.014, 4.257], [0.0, 8.028, 4.257], [-4.014, 4.014, 4.257], [-4.014, 8.028, 4.257], [-4.014, 12.041, 4.257], [0.024, 2.019, 5.7], [0.014, 5.997, 5.676], [-0.017, 10.058, 5.679], [-4.011, 5.999, 5.677], [-4.021, 10.053, 5.682], [-4.024, 14.039, 5.673], [-2.018, 14.036, 7.082], [2.011, 5.962, 7.12], [-2.017, 2.035, 7.08], [-2.026, 10.105, 7.11], [-1.993, 5.933, 7.084], [-5.991, 10.091, 7.156], [-2.002, 8.003, 8.369], [-6.01, 8.015, 8.469], [1.982, 8.027, 8.423], [-2.095, 12.101, 8.606], [2.011, 4.035, 8.686], [-1.973, 3.969, 8.621], [-0.031, 0.224, 9.842], [-3.944, 7.957, 9.816], [-0.057, 8.002, 9.814], [-0.054, 12.056, 9.957], [0.002, 3.885, 10.212], [-4.029, 12.121, 10.243], [1.212, 1.863, 11.349], [-0.468, 9.965, 11.275], [-3.658, 9.85, 11.317], [-4.109, 14.443, 11.349], [-3.7, 6.056, 11.324], [-0.074, 6.113, 11.351], [2.385, 9.789, 11.396], [-3.515, 7.91, 13.239], [-1.822, 5.265, 13.247], [-0.456, 7.914, 13.246], [-6.578, 7.899, 13.247], [2.555, 7.881, 13.277], [-2.151, 10.576, 13.268], [-5.191, 10.591, 13.286], [-0.836, 13.216, 13.339], [0.879, 10.584, 13.354], [-0.179, 2.586, 13.372], [1.222, 5.203, 13.301], [-3.816, 13.191, 13.361], [-1.93, 7.014, 14.789], [-4.945, 7.009, 14.806], [-2.053, 8.788, 14.795], [-5.072, 8.782, 14.793], [-3.393, 6.116, 14.821], [-3.266, 4.345, 14.835], [-0.05, 0.761, 14.836], [0.962, 8.786, 14.824], [1.086, 7.006, 14.815], [-0.713, 11.453, 14.841], [-2.388, 14.133, 14.832], [-3.607, 9.676, 14.829], [-0.375, 6.117, 14.825], [-3.935, 15.026, 14.845], [-0.592, 9.683, 14.843], [-1.716, 3.457, 14.85], [-6.618, 9.68, 14.846], [-0.256, 4.353, 14.841], [2.641, 6.1, 14.845], [-3.724, 11.437, 14.847], [-2.266, 12.341, 14.864], [1.296, 3.434, 14.85], [2.416, 9.686, 14.87], [-5.274, 12.344, 14.863], [-3.499, 7.896, 16.429], [-0.488, 7.893, 16.432], [-6.506, 7.893, 16.441], [-4.832, 5.224, 16.444], [-1.822, 5.234, 16.44], [-2.159, 10.561, 16.451], [2.524, 7.889, 16.448], [0.851, 10.574, 16.455], [-5.168, 10.562, 16.455], [-3.827, 13.24, 16.457], [1.186, 5.222, 16.449], [-0.152, 2.548, 16.458], [-3.725, 11.458, 18.063], [-2.054, 8.782, 18.055], [-0.38, 6.109, 18.057], [1.293, 3.433, 18.063], [-5.064, 8.782, 18.056], [-3.391, 6.109, 18.054], [-1.718, 3.435, 18.062], [-0.046, 0.755, 18.06], [-2.386, 14.135, 18.061], [-0.714, 11.46, 18.06], [0.956, 8.783, 18.058], [2.631, 6.107, 18.063], [-3.603, 9.678, 18.062], [-1.93, 7.006, 18.055], [-0.257, 4.331, 18.063], [-6.613, 9.679, 18.066], [-4.939, 7.006, 18.057], [-3.267, 4.331, 18.061], [2.418, 9.681, 18.062], [-3.936, 15.032, 18.06], [-2.263, 12.355, 18.065], [-0.593, 9.679, 18.06], [1.079, 7.006, 18.059], [-5.274, 12.355, 18.066], [-5.168, 10.568, 19.674], [-3.498, 7.895, 19.671], [-1.824, 5.222, 19.669], [-0.153, 2.541, 19.671], [-6.508, 7.893, 19.674], [-4.832, 5.219, 19.671], [0.852, 10.57, 19.669], [2.523, 7.892, 19.672], [-3.828, 13.244, 19.674], [-2.16, 10.57, 19.672], [-0.487, 7.894, 19.669], [1.186, 5.218, 19.673], [-3.725, 11.46, 21.283], [-2.055, 8.784, 21.281], [-0.38, 6.107, 21.282], [1.293, 3.431, 21.279], [-5.065, 8.781, 21.285], [-3.392, 6.109, 21.285], [-1.717, 3.433, 21.274], [-0.046, 0.75, 21.281], [-2.388, 14.134, 21.29], [-0.714, 11.462, 21.278], [0.957, 8.78, 21.279], [2.631, 6.104, 21.286], [-3.604, 9.68, 21.285], [-1.931, 7.007, 21.286], [-0.256, 4.33, 21.281], [-6.614, 9.677, 21.283], [-4.94, 7.006, 21.29], [-3.268, 4.332, 21.281], [2.417, 9.677, 21.276], [-3.936, 15.029, 21.289], [-2.264, 12.358, 21.288], [-0.594, 9.68, 21.278], [1.08, 7.004, 21.284], [-5.273, 12.355, 21.284]]}}, {"contact_face": "(0001)", "contact_strains_percent": [-0.7, -4.5], "area_angstrom2": 112.8, "formula": "Al56As64B120Ti75", "electron_barrier_eV": 0.72, "hole_barrier_eV": 1.27, "interface_energy_J_per_m2": 2.28, "k_mesh": [4, 2, 1], "largest_force_eV_per_angstrom": 0.08, "relaxation_settled": true, "thickest_mixed_layer_angstrom": 0.0, "contact_atoms": 195, "contact_atoms_over_3.6_angstrom_from_the_semiconductors": 158, "structure_from_the_learned_potential": {"lattice_angstrom": [[4.014, 8.028, 0.0], [-12.041, 4.014, 0.0], [4.919, 1.941, 39.578]], "species": ["Ti", "Ti", "Ti", "Ti", "Ti", "Ti", "Ti", "Ti", "Ti", "Ti", "Ti", "Ti", "Ti", "Ti", "Ti", "B", "B", "B", "B", "B", "B", "B", "B", "B", "B", "B", "B", "B", "B", "B", "B", "B", "B", "B", "B", "B", "B", "B", "B", "B", "B", "B", "B", "B", "B", "Ti", "Ti", "Ti", "Ti", "Ti", "Ti", "Ti", "Ti", "Ti", "Ti", "Ti", "Ti", "Ti", "Ti", "Ti", "As", "As", "As", "As", "As", "As", "As", "Al", "Al", "Al", "Al", "Al", "Al", "Al", "As", "As", "As", "As", "As", "As", "As", "Al", "Al", "Al", "Al", "Al", "Al", "Al", "As", "As", "As", "As", "As", "As", "As", "Al", "Al", "Al", "Al", "Al", "Al", "Al", "As", "As", "As", "As", "As", "As", "As", "Al", "Al", "Al", "Al", "Al", "Al", "Al", "As", "As", "As", "As", "As", "As", "As", "Al", "Al", "Al", "Al", "Al", "Al", "Al", "As", "As", "As", "As", "As", "As", "As", "Al", "Al", "Al", "Al", "Al", "Al", "Al", "As", "As", "As", "As", "As", "As", "As", "Al", "Al", "Al", "Al", "Al", "Al", "Al", "As", "As", "As", "As", "As", "As", "As", "Al", "Al", "Al", "Al", "Al", "Al", "Al", "As", "As", "As", "As", "As", "As", "As", "As", "Ti", "Ti", "Ti", "Ti", "Ti", "Ti", "Ti", "Ti", "Ti", "Ti", "Ti", "Ti", "Ti", "Ti", "Ti", "B", "B", "B", "B", "B", "B", "B", "B", "B", "B", "B", "B", "B", "B", "B", "B", "B", "B", "B", "B", "B", "B", "B", "B", "B", "B", "B", "B", "B", "B", "Ti", "Ti", "Ti", "Ti", "Ti", "Ti", "Ti", "Ti", "Ti", "Ti", "Ti", "Ti", "Ti", "Ti", "Ti", "B", "B", "B", "B", "B", "B", "B", "B", "B", "B", "B", "B", "B", "B", "B", "B", "B", "B", "B", "B", "B", "B", "B", "B", "B", "B", "B", "B", "B", "B", "Ti", "Ti", "Ti", "Ti", "Ti", "Ti", "Ti", "Ti", "Ti", "Ti", "Ti", "Ti", "Ti", "Ti", "Ti", "B", "B", "B", "B", "B", "B", "B", "B", "B", "B", "B", "B", "B", "B", "B", "B", "B", "B", "B", "B", "B", "B", "B", "B", "B", "B", "B", "B", "B", "B"], "cartesian_positions_angstrom": [[-0.544, 6.133, -16.488], [-3.485, 5.871, -16.488], [-6.429, 5.611, -16.485], [2.401, 6.394, -16.485], [-9.378, 5.342, -16.484], [-6.692, 10.678, -16.484], [-0.283, 1.049, -16.478], [-7.759, 2.93, -16.478], [1.057, 3.722, -16.477], [-1.885, 3.446, -16.474], [-8.035, 8.01, -16.477], [-5.086, 8.284, -16.478], [-2.144, 8.557, -16.474], [-4.819, 3.192, -16.472], [0.79, 8.812, -16.472], [-1.971, 5.14, -14.9], [-2.056, 6.864, -14.901], [-10.806, 4.346, -14.895], [-9.276, 3.646, -14.895], [-7.864, 4.644, -14.889], [-8.205, 11.376, -14.889], [-4.906, 4.905, -14.88], [2.303, 8.073, -14.877], [0.878, 7.099, -14.881], [-6.331, 3.932, -14.878], [-4.99, 6.591, -14.879], [0.963, 5.413, -14.877], [-7.953, 6.328, -14.873], [-8.115, 9.693, -14.873], [-3.574, 7.578, -14.87], [-0.454, 4.426, -14.868], [-0.64, 7.835, -14.86], [-3.388, 4.169, -14.862], [-10.901, 6.047, -14.862], [-5.167, 9.973, -14.862], [-6.521, 7.297, -14.855], [-0.383, 2.734, -14.851], [-9.547, 8.722, -14.856], [-3.645, 9.271, -14.853], [-6.587, 8.991, -14.848], [-1.797, 1.75, -14.836], [-9.481, 7.03, -14.847], [-6.245, 2.228, -14.837], [-4.728, 1.505, -14.824], [-3.314, 2.471, -14.825], [-3.397, 5.882, -13.341], [-0.628, 6.118, -13.339], [-0.277, 0.959, -13.319], [-7.761, 3.02, -13.319], [-9.417, 5.307, -13.304], [-6.65, 10.713, -13.302], [0.801, 8.705, -13.263], [-6.438, 5.616, -13.279], [2.412, 6.389, -13.28], [-4.827, 3.298, -13.263], [-8.032, 8.013, -13.268], [-5.059, 8.23, -13.253], [1.036, 3.775, -13.254], [-1.877, 3.457, -13.207], [-2.156, 8.544, -13.216], [-4.683, 5.8, -11.364], [0.657, 6.303, -11.362], [-4.001, 9.581, -11.309], [-8.135, 6.187, -11.317], [-7.933, 9.847, -11.316], [-0.026, 2.423, -11.309], [-3.996, 2.006, -11.278], [-2.01, 6.001, -10.731], [-10.113, 6.079, -9.882], [-1.988, 2.07, -9.851], [-5.953, 9.968, -9.882], [-2.018, 9.973, -9.878], [-6.329, 5.992, -9.684], [2.304, 6.05, -9.685], [-2.033, 4.217, -8.723], [-1.981, 7.828, -8.734], [-10.036, 4.011, -8.541], [2.085, 8.103, -8.437], [-6.051, 8.027, -8.405], [-6.098, 3.933, -8.45], [-10.016, 8.026, -8.411], [-3.975, 4.037, -7.168], [-0.091, 4.09, -7.155], [-0.046, 8.004, -7.169], [-3.922, 7.952, -7.163], [-11.994, 4.066, -7.032], [-8.073, 3.957, -7.037], [-8.033, 8.028, -6.978], [0.0, 2.083, -5.69], [-0.006, 6.045, -5.689], [-8.031, 5.982, -5.652], [-8.026, 10.069, -5.649], [-4.014, 2.007, -5.745], [-4.008, 5.997, -5.691], [-4.013, 9.955, -5.692], [-6.021, 10.034, -4.257], [-10.034, 6.021, -4.257], [-6.021, 2.007, -4.257], [-6.021, 6.021, -4.257], [2.007, 6.021, -4.257], [-2.007, 2.007, -4.257], [-2.007, 6.021, -4.257], [-10.034, 4.014, -2.838], [2.007, 4.014, -2.838], [-6.021, 4.014, -2.838], [-6.021, 8.028, -2.838], [2.007, 8.028, -2.838], [-2.007, 4.014, -2.838], [-2.007, 8.028, -2.838], [-4.014, 8.028, -1.419], [-8.028, 4.014, -1.419], [0.0, 8.028, -1.419], [-4.014, 4.014, -1.419], [-8.028, 8.028, -1.419], [0.0, 0.0, -1.419], [0.0, 4.014, -1.419], [-4.014, 10.034, 0.0], [-8.028, 6.021, 0.0], [-4.014, 2.007, 0.0], [-4.014, 6.021, 0.0], [-8.028, 10.034, 0.0], [0.0, 2.007, 0.0], [0.0, 6.021, 0.0], [-2.007, 6.021, 1.419], [-6.021, 2.007, 1.419], [2.007, 6.021, 1.419], [-2.007, 2.007, 1.419], [-6.021, 6.021, 1.419], [-6.021, 10.034, 1.419], [-10.034, 6.021, 1.419], [-2.007, 8.028, 2.838], [-6.021, 4.014, 2.838], [2.007, 8.028, 2.838], [-2.007, 4.014, 2.838], [-6.021, 8.028, 2.838], [-10.034, 4.014, 2.838], [2.007, 4.014, 2.838], [0.0, 4.014, 4.257], [0.0, 8.028, 4.257], [-8.028, 8.028, 4.257], [0.0, 0.0, 4.257], [-4.014, 4.014, 4.257], [-4.014, 8.028, 4.257], [-8.028, 4.014, 4.257], [0.022, 6.021, 5.679], [-4.009, 2.014, 5.705], [-8.029, 10.028, 5.678], [0.023, 2.022, 5.685], [-4.044, 6.009, 5.694], [-4.026, 10.029, 5.687], [-8.022, 6.019, 5.696], [-2.004, 6.018, 7.041], [-1.972, 2.05, 7.094], [-6.037, 9.988, 7.094], [-6.041, 1.989, 7.098], [-10.02, 6.084, 7.112], [2.025, 6.045, 7.106], [-6.041, 5.952, 7.142], [-10.031, 4.02, 8.434], [-2.069, 7.979, 8.478], [-1.914, 4.077, 8.531], [2.003, 8.067, 8.493], [-6.102, 7.968, 8.556], [-10.005, 8.093, 8.612], [-5.994, 3.937, 8.626], [0.035, 0.09, 9.845], [-0.052, 8.21, 9.871], [-8.112, 3.909, 9.916], [-4.088, 7.928, 9.914], [-3.88, 3.899, 9.963], [0.051, 4.14, 10.044], [-8.036, 8.064, 10.096], [0.26, 2.038, 11.357], [-4.51, 9.933, 11.365], [-4.107, 5.866, 11.387], [-2.907, 2.009, 11.369], [-7.874, 10.224, 11.382], [0.046, 6.343, 11.382], [-8.208, 5.898, 11.396], [-1.544, 9.662, 11.462], [-1.505, 7.567, 13.339], [-7.689, 12.092, 13.309], [-8.707, 4.282, 13.353], [1.4, 7.816, 13.311], [-10.289, 6.712, 13.334], [-6.085, 9.685, 13.367], [-5.786, 4.636, 13.332], [-2.844, 4.824, 13.388], [-9.047, 9.368, 13.398], [0.083, 5.049, 13.426], [-1.279, 2.454, 13.403], [-4.468, 7.341, 13.388], [-7.375, 7.054, 13.431], [-3.076, 9.962, 13.472], [-4.202, 2.222, 13.533], [-1.421, 5.839, 14.949], [-10.243, 5.036, 14.926], [-6.167, 11.373, 14.935], [2.927, 7.088, 14.927], [-0.007, 6.816, 14.947], [1.51, 6.103, 14.949], [-2.941, 6.564, 14.942], [-7.59, 10.401, 14.952], [0.272, 1.725, 14.947], [-1.152, 0.754, 14.939], [0.19, 3.41, 14.966], [-7.298, 5.32, 14.955], [-8.822, 6.014, 14.959], [-4.357, 5.598, 14.962], [1.604, 4.394, 14.974], [-0.08, 8.512, 14.972], [-4.637, 10.67, 14.972], [-3.02, 8.26, 14.977], [-8.91, 7.71, 14.976], [-1.338, 4.137, 14.988], [-7.227, 3.629, 14.981], [-7.5, 8.711, 14.978], [-5.878, 6.307, 14.964], [-4.549, 8.981, 14.98], [-2.673, 1.464, 14.988], [-5.967, 8.007, 14.982], [-4.281, 3.908, 15.001], [-2.758, 3.172, 15.001], [-1.601, 9.236, 15.013], [-5.703, 2.925, 15.008], [-7.67, 12.086, 16.569], [0.093, 5.128, 16.58], [1.433, 7.798, 16.576], [-1.51, 7.533, 16.584], [-8.742, 4.334, 16.578], [-9.01, 9.416, 16.578], [-10.341, 6.724, 16.579], [-2.848, 4.874, 16.587], [-5.794, 4.614, 16.587], [-6.068, 9.693, 16.585], [-7.399, 7.007, 16.583], [-4.452, 7.279, 16.585], [-1.237, 2.444, 16.588], [-3.123, 9.956, 16.597], [-4.184, 2.189, 16.602], [-2.754, 3.171, 18.219], [-1.417, 5.846, 18.216], [-4.36, 5.583, 18.218], [-7.305, 5.315, 18.216], [-0.079, 8.521, 18.218], [-3.023, 8.258, 18.219], [-5.968, 7.991, 18.216], [-8.911, 7.72, 18.214], [0.188, 3.436, 18.214], [-5.699, 2.907, 18.221], [-4.631, 10.667, 18.218], [-7.575, 10.396, 18.213], [1.524, 6.111, 18.214], [-10.249, 5.043, 18.213], [-1.15, 0.76, 18.214], [-4.28, 3.886, 18.221], [-2.942, 6.561, 18.217], [-5.886, 6.296, 18.218], [-8.83, 6.024, 18.216], [-1.604, 9.236, 18.222], [-4.549, 8.97, 18.218], [-7.494, 8.7, 18.215], [1.605, 4.415, 18.214], [-1.336, 4.149, 18.217], [-7.225, 3.619, 18.219], [-6.156, 11.376, 18.214], [2.942, 7.092, 18.213], [0.001, 6.825, 18.216], [0.269, 1.739, 18.214], [-2.674, 1.473, 18.22], [-2.846, 4.868, 19.842], [-1.51, 7.542, 19.842], [-4.455, 7.276, 19.84], [-7.4, 7.006, 19.84], [-4.185, 2.191, 19.841], [-3.117, 9.951, 19.841], [-6.062, 9.682, 19.838], [-9.005, 9.412, 19.838], [0.096, 5.132, 19.84], [-5.792, 4.6, 19.843], [-8.738, 4.33, 19.841], [-7.666, 12.089, 19.839], [1.434, 7.807, 19.841], [-10.342, 6.737, 19.84], [-1.241, 2.457, 19.838], [-2.752, 3.174, 21.463], [-1.415, 5.85, 21.463], [-4.359, 5.582, 21.461], [-7.305, 5.311, 21.461], [-0.078, 8.526, 21.461], [-3.023, 8.259, 21.461], [-5.969, 7.988, 21.461], [-8.912, 7.717, 21.464], [0.189, 3.44, 21.466], [-5.696, 2.905, 21.462], [-4.629, 10.663, 21.462], [-7.574, 10.393, 21.462], [1.527, 6.114, 21.463], [-10.249, 5.043, 21.462], [-1.15, 0.764, 21.46], [-4.277, 3.886, 21.462], [-2.941, 6.562, 21.462], [-5.886, 6.292, 21.462], [-8.831, 6.021, 21.463], [-1.603, 9.238, 21.462], [-4.55, 8.968, 21.463], [-7.494, 8.698, 21.463], [1.606, 4.417, 21.466], [-1.334, 4.154, 21.464], [-7.223, 3.615, 21.462], [-6.155, 11.373, 21.462], [2.945, 7.093, 21.461], [0.003, 6.828, 21.463], [0.268, 1.743, 21.464], [-2.672, 1.478, 21.463]]}, "structure_relaxed_in_r2scan": {"lattice_angstrom": [[4.014, 8.028, 0.0], [-12.041, 4.014, 0.0], [4.904, 1.938, 39.581]], "species": ["Ti", "Ti", "Ti", "Ti", "Ti", "Ti", "Ti", "Ti", "Ti", "Ti", "Ti", "Ti", "Ti", "Ti", "Ti", "B", "B", "B", "B", "B", "B", "B", "B", "B", "B", "B", "B", "B", "B", "B", "B", "B", "B", "B", "B", "B", "B", "B", "B", "B", "B", "B", "B", "B", "B", "Ti", "Ti", "Ti", "Ti", "Ti", "Ti", "Ti", "Ti", "Ti", "Ti", "Ti", "Ti", "Ti", "Ti", "Ti", "As", "As", "As", "As", "As", "As", "As", "Al", "Al", "Al", "Al", "Al", "Al", "Al", "As", "As", "As", "As", "As", "As", "As", "Al", "Al", "Al", "Al", "Al", "Al", "Al", "As", "As", "As", "As", "As", "As", "As", "Al", "Al", "Al", "Al", "Al", "Al", "Al", "As", "As", "As", "As", "As", "As", "As", "Al", "Al", "Al", "Al", "Al", "Al", "Al", "As", "As", "As", "As", "As", "As", "As", "Al", "Al", "Al", "Al", "Al", "Al", "Al", "As", "As", "As", "As", "As", "As", "As", "Al", "Al", "Al", "Al", "Al", "Al", "Al", "As", "As", "As", "As", "As", "As", "As", "Al", "Al", "Al", "Al", "Al", "Al", "Al", "As", "As", "As", "As", "As", "As", "As", "Al", "Al", "Al", "Al", "Al", "Al", "Al", "As", "As", "As", "As", "As", "As", "As", "As", "Ti", "Ti", "Ti", "Ti", "Ti", "Ti", "Ti", "Ti", "Ti", "Ti", "Ti", "Ti", "Ti", "Ti", "Ti", "B", "B", "B", "B", "B", "B", "B", "B", "B", "B", "B", "B", "B", "B", "B", "B", "B", "B", "B", "B", "B", "B", "B", "B", "B", "B", "B", "B", "B", "B", "Ti", "Ti", "Ti", "Ti", "Ti", "Ti", "Ti", "Ti", "Ti", "Ti", "Ti", "Ti", "Ti", "Ti", "Ti", "B", "B", "B", "B", "B", "B", "B", "B", "B", "B", "B", "B", "B", "B", "B", "B", "B", "B", "B", "B", "B", "B", "B", "B", "B", "B", "B", "B", "B", "B", "Ti", "Ti", "Ti", "Ti", "Ti", "Ti", "Ti", "Ti", "Ti", "Ti", "Ti", "Ti", "Ti", "Ti", "Ti", "B", "B", "B", "B", "B", "B", "B", "B", "B", "B", "B", "B", "B", "B", "B", "B", "B", "B", "B", "B", "B", "B", "B", "B", "B", "B", "B", "B", "B", "B"], "cartesian_positions_angstrom": [[-0.544, 6.136, -16.49], [-3.484, 5.874, -16.49], [-6.429, 5.612, -16.478], [2.401, 6.399, -16.479], [-9.374, 5.343, -16.473], [-6.695, 10.682, -16.473], [-0.279, 1.05, -16.471], [-7.762, 2.933, -16.472], [1.058, 3.723, -16.474], [-1.884, 3.449, -16.477], [-8.034, 8.013, -16.47], [-5.085, 8.288, -16.473], [-2.144, 8.562, -16.477], [-4.819, 3.198, -16.473], [0.791, 8.812, -16.473], [-1.972, 5.145, -14.886], [-2.055, 6.866, -14.886], [-10.806, 4.347, -14.851], [-9.276, 3.651, -14.851], [-7.862, 4.642, -14.855], [-8.207, 11.382, -14.856], [-4.908, 4.905, -14.867], [2.302, 8.077, -14.851], [0.88, 7.105, -14.869], [-6.33, 3.934, -14.85], [-4.989, 6.596, -14.863], [0.962, 5.415, -14.864], [-7.95, 6.33, -14.843], [-8.118, 9.695, -14.843], [-3.572, 7.581, -14.849], [-0.455, 4.43, -14.848], [-0.642, 7.839, -14.845], [-3.386, 4.171, -14.844], [-10.9, 6.046, -14.829], [-5.169, 9.979, -14.827], [-6.522, 7.302, -14.827], [-0.382, 2.738, -14.827], [-9.547, 8.722, -14.829], [-3.645, 9.273, -14.826], [-6.587, 8.993, -14.817], [-1.796, 1.754, -14.81], [-9.482, 7.031, -14.817], [-6.246, 2.229, -14.809], [-4.727, 1.507, -14.82], [-3.315, 2.476, -14.819], [-3.407, 5.884, -13.343], [-0.62, 6.128, -13.343], [-0.287, 0.978, -13.285], [-7.756, 3.006, -13.284], [-9.393, 5.327, -13.269], [-6.677, 10.7, -13.274], [0.795, 8.733, -13.267], [-6.419, 5.627, -13.272], [2.391, 6.383, -13.273], [-4.823, 3.278, -13.265], [-8.036, 8.012, -13.246], [-5.045, 8.236, -13.239], [1.02, 3.776, -13.242], [-1.88, 3.462, -13.194], [-2.146, 8.547, -13.194], [-4.652, 5.736, -11.346], [0.628, 6.308, -11.346], [-4.01, 9.567, -11.284], [-8.12, 6.186, -11.296], [-7.939, 9.832, -11.298], [0.001, 2.445, -11.286], [-4.006, 2.002, -11.267], [-2.01, 6.012, -10.784], [-10.088, 6.044, -9.894], [-1.977, 2.031, -9.881], [-5.967, 10.004, -9.902], [-2.03, 10.001, -9.888], [-6.308, 6.0, -9.689], [2.29, 6.034, -9.696], [-2.033, 4.195, -8.74], [-1.98, 7.84, -8.742], [-10.034, 4.009, -8.514], [2.084, 8.088, -8.432], [-6.043, 8.047, -8.414], [-6.096, 3.943, -8.433], [-10.014, 8.004, -8.414], [-3.966, 4.033, -7.17], [-0.093, 4.076, -7.167], [-0.047, 8.002, -7.171], [-3.92, 7.962, -7.17], [-11.998, 4.06, -7.026], [-8.069, 3.961, -7.027], [-8.028, 8.026, -6.993], [-0.001, 2.08, -5.68], [-0.007, 6.037, -5.688], [-8.029, 5.989, -5.644], [-8.026, 10.061, -5.643], [-4.014, 2.004, -5.734], [-4.007, 6.001, -5.69], [-4.012, 9.957, -5.68], [-6.021, 10.034, -4.257], [-10.034, 6.021, -4.257], [-6.021, 2.007, -4.257], [-6.021, 6.021, -4.257], [2.007, 6.021, -4.257], [-2.007, 2.007, -4.257], [-2.007, 6.021, -4.257], [-10.034, 4.014, -2.838], [2.007, 4.014, -2.838], [-6.021, 4.014, -2.838], [-6.021, 8.028, -2.838], [2.007, 8.028, -2.838], [-2.007, 4.014, -2.838], [-2.007, 8.028, -2.838], [-4.014, 8.028, -1.419], [-8.028, 4.014, -1.419], [0.0, 8.028, -1.419], [-4.014, 4.014, -1.419], [-8.028, 8.028, -1.419], [0.0, 0.0, -1.419], [0.0, 4.014, -1.419], [-4.014, 10.034, 0.0], [-8.028, 6.021, 0.0], [-4.014, 2.007, 0.0], [-4.014, 6.021, 0.0], [-8.028, 10.034, 0.0], [0.0, 2.007, 0.0], [0.0, 6.021, 0.0], [-2.007, 6.021, 1.419], [-6.021, 2.007, 1.419], [2.007, 6.021, 1.419], [-2.007, 2.007, 1.419], [-6.021, 6.021, 1.419], [-6.021, 10.034, 1.419], [-10.034, 6.021, 1.419], [-2.007, 8.028, 2.838], [-6.021, 4.014, 2.838], [2.007, 8.028, 2.838], [-2.007, 4.014, 2.838], [-6.021, 8.028, 2.838], [-10.034, 4.014, 2.838], [2.007, 4.014, 2.838], [0.0, 4.014, 4.257], [0.0, 8.028, 4.257], [-8.028, 8.028, 4.257], [0.0, 0.0, 4.257], [-4.014, 4.014, 4.257], [-4.014, 8.028, 4.257], [-8.028, 4.014, 4.257], [0.046, 6.02, 5.672], [-3.986, 2.016, 5.683], [-8.032, 10.026, 5.679], [0.045, 2.026, 5.671], [-4.032, 6.009, 5.695], [-4.019, 10.03, 5.674], [-8.0, 6.023, 5.697], [-1.977, 6.018, 7.042], [-1.948, 2.068, 7.084], [-6.031, 9.977, 7.093], [-6.016, 1.984, 7.071], [-10.002, 6.114, 7.119], [2.034, 6.015, 7.144], [-6.021, 5.975, 7.174], [-10.0, 4.032, 8.394], [-2.037, 8.0, 8.449], [-1.835, 4.077, 8.527], [2.008, 8.086, 8.471], [-6.106, 7.996, 8.594], [-9.989, 8.072, 8.679], [-5.938, 3.911, 8.608], [0.06, 0.105, 9.799], [-0.031, 8.272, 9.876], [-8.069, 3.91, 9.869], [-4.058, 8.013, 9.929], [-3.812, 3.98, 9.932], [0.07, 4.123, 10.184], [-8.028, 8.055, 10.228], [0.391, 1.94, 11.349], [-4.587, 10.038, 11.315], [-4.021, 5.951, 11.344], [-2.884, 2.169, 11.348], [-7.926, 10.301, 11.354], [0.063, 6.381, 11.354], [-7.834, 5.787, 11.363], [-1.623, 9.393, 11.516], [-1.531, 7.528, 13.34], [-7.692, 12.096, 13.299], [-8.737, 4.296, 13.31], [1.388, 7.803, 13.289], [-10.326, 6.736, 13.332], [-6.091, 9.678, 13.346], [-5.813, 4.638, 13.288], [-2.864, 4.804, 13.336], [-9.035, 9.382, 13.367], [0.07, 5.091, 13.391], [-1.263, 2.46, 13.36], [-4.486, 7.313, 13.372], [-7.416, 7.05, 13.403], [-3.11, 9.961, 13.435], [-4.233, 2.209, 13.475], [-1.441, 5.834, 14.923], [-10.257, 5.04, 14.904], [-6.181, 11.375, 14.908], [2.915, 7.092, 14.909], [-0.022, 6.815, 14.928], [1.501, 6.109, 14.923], [-2.962, 6.555, 14.924], [-7.601, 10.4, 14.93], [0.259, 1.732, 14.926], [-1.166, 0.756, 14.902], [0.176, 3.421, 14.939], [-7.316, 5.316, 14.927], [-8.841, 6.022, 14.932], [-4.376, 5.585, 14.921], [1.589, 4.406, 14.943], [-0.097, 8.51, 14.939], [-4.655, 10.669, 14.944], [-3.039, 8.253, 14.947], [-8.928, 7.718, 14.95], [-1.356, 4.134, 14.946], [-7.248, 3.628, 14.934], [-7.514, 8.709, 14.95], [-5.9, 6.302, 14.924], [-4.567, 8.977, 14.952], [-2.689, 1.465, 14.945], [-5.984, 8.003, 14.952], [-4.304, 3.897, 14.947], [-2.773, 3.165, 14.952], [-1.624, 9.232, 14.974], [-5.726, 2.919, 14.964], [-7.683, 12.088, 16.558], [0.077, 5.127, 16.569], [1.415, 7.802, 16.566], [-1.529, 7.532, 16.577], [-8.754, 4.332, 16.567], [-9.022, 9.418, 16.57], [-10.357, 6.73, 16.571], [-2.868, 4.865, 16.572], [-5.809, 4.607, 16.576], [-6.08, 9.688, 16.574], [-7.414, 7.006, 16.574], [-4.47, 7.276, 16.572], [-1.257, 2.451, 16.569], [-3.136, 9.954, 16.58], [-4.203, 2.19, 16.58], [-2.77, 3.171, 18.205], [-1.432, 5.846, 18.205], [-4.375, 5.581, 18.205], [-7.319, 5.313, 18.205], [-0.094, 8.522, 18.205], [-3.038, 8.256, 18.208], [-5.981, 7.99, 18.207], [-8.926, 7.72, 18.205], [0.173, 3.437, 18.204], [-5.714, 2.906, 18.209], [-4.645, 10.666, 18.209], [-7.588, 10.397, 18.204], [1.51, 6.113, 18.204], [-10.262, 5.044, 18.202], [-1.164, 0.761, 18.2], [-4.296, 3.885, 18.208], [-2.959, 6.56, 18.206], [-5.902, 6.294, 18.208], [-8.845, 6.024, 18.206], [-1.62, 9.236, 18.209], [-4.564, 8.969, 18.208], [-7.508, 8.701, 18.206], [1.589, 4.417, 18.203], [-1.353, 4.149, 18.205], [-7.241, 3.618, 18.206], [-6.172, 11.377, 18.204], [2.928, 7.094, 18.201], [-0.015, 6.826, 18.202], [0.253, 1.741, 18.203], [-2.69, 1.474, 18.206], [-2.864, 4.866, 19.841], [-1.526, 7.542, 19.841], [-4.469, 7.275, 19.842], [-7.413, 7.006, 19.84], [-4.2, 2.191, 19.838], [-3.131, 9.951, 19.84], [-6.076, 9.682, 19.836], [-9.018, 9.414, 19.835], [0.08, 5.134, 19.837], [-5.806, 4.6, 19.842], [-8.75, 4.33, 19.84], [-7.681, 12.089, 19.838], [1.418, 7.81, 19.84], [-10.357, 6.737, 19.837], [-1.257, 2.459, 19.836], [-2.767, 3.175, 21.474], [-1.43, 5.851, 21.474], [-4.373, 5.583, 21.476], [-7.318, 5.311, 21.473], [-0.092, 8.527, 21.469], [-3.037, 8.258, 21.473], [-5.982, 7.987, 21.475], [-8.925, 7.717, 21.473], [0.175, 3.44, 21.473], [-5.711, 2.905, 21.475], [-4.642, 10.662, 21.475], [-7.586, 10.393, 21.472], [1.512, 6.114, 21.471], [-10.262, 5.044, 21.469], [-1.163, 0.766, 21.466], [-4.293, 3.887, 21.476], [-2.956, 6.563, 21.473], [-5.901, 6.291, 21.477], [-8.845, 6.022, 21.473], [-1.619, 9.239, 21.476], [-4.564, 8.968, 21.475], [-7.508, 8.698, 21.474], [1.591, 4.418, 21.472], [-1.35, 4.155, 21.474], [-7.238, 3.615, 21.474], [-6.169, 11.373, 21.469], [2.929, 7.093, 21.466], [-0.013, 6.829, 21.47], [0.254, 1.745, 21.471], [-2.688, 1.48, 21.472]]}}, {"contact_face": "(10-10)", "contact_strains_percent": [3.1, -3.8], "area_angstrom2": 96.7, "formula": "Al48As57B100Ti60", "electron_barrier_eV": 0.71, "hole_barrier_eV": 1.29, "interface_energy_J_per_m2": 2.5, "k_mesh": [4, 4, 1], "largest_force_eV_per_angstrom": 0.112, "relaxation_settled": true, "thickest_mixed_layer_angstrom": 0.0, "contact_atoms": 160, "contact_atoms_over_3.6_angstrom_from_the_semiconductors": 110, "structure_from_the_learned_potential": {"lattice_angstrom": [[4.014, 8.028, 0.0], [-8.028, 8.028, 0.0], [1.733, -0.767, 39.567]], "species": ["Ti", "Ti", "Ti", "Ti", "Ti", "Ti", "Ti", "Ti", "Ti", "Ti", "B", "B", "B", "B", "B", "B", "B", "B", "B", "B", "B", "B", "B", "B", "B", "B", "B", "B", "B", "B", "Ti", "Ti", "Ti", "Ti", "Ti", "Ti", "Ti", "Ti", "Ti", "Ti", "As", "As", "As", "As", "As", "As", "As", "Al", "Al", "Al", "Al", "Al", "Al", "As", "As", "As", "As", "As", "As", "Al", "Al", "Al", "Al", "Al", "Al", "As", "As", "As", "As", "As", "As", "Al", "Al", "Al", "Al", "Al", "Al", "As", "As", "As", "As", "As", "As", "Al", "Al", "Al", "Al", "Al", "Al", "As", "As", "As", "As", "As", "As", "Al", "Al", "Al", "Al", "Al", "Al", "As", "As", "As", "As", "As", "As", "Al", "Al", "Al", "Al", "Al", "Al", "As", "As", "As", "As", "As", "As", "Al", "Al", "Al", "Al", "Al", "Al", "As", "As", "As", "As", "As", "As", "Al", "Al", "Al", "Al", "Al", "Al", "As", "As", "As", "As", "As", "As", "As", "As", "Ti", "Ti", "Ti", "Ti", "Ti", "Ti", "Ti", "Ti", "Ti", "Ti", "B", "B", "B", "B", "B", "B", "B", "B", "B", "B", "B", "B", "B", "B", "B", "B", "B", "B", "B", "B", "Ti", "Ti", "Ti", "Ti", "Ti", "Ti", "Ti", "Ti", "Ti", "Ti", "B", "B", "B", "B", "B", "B", "B", "B", "B", "B", "B", "B", "B", "B", "B", "B", "B", "B", "B", "B", "Ti", "Ti", "Ti", "Ti", "Ti", "Ti", "Ti", "Ti", "Ti", "Ti", "B", "B", "B", "B", "B", "B", "B", "B", "B", "B", "B", "B", "B", "B", "B", "B", "B", "B", "B", "B", "Ti", "Ti", "Ti", "Ti", "Ti", "Ti", "Ti", "Ti", "Ti", "Ti", "B", "B", "B", "B", "B", "B", "B", "B", "B", "B", "B", "B", "B", "B", "B", "B", "B", "B", "B", "B"], "cartesian_positions_angstrom": [[1.246, 5.162, -15.698], [-5.172, 6.743, -15.698], [-2.368, 7.559, -15.694], [-1.557, 4.347, -15.69], [-0.358, 11.562, -15.688], [0.449, 8.373, -15.687], [-5.979, 9.966, -15.679], [-3.179, 10.766, -15.663], [-3.97, 13.981, -15.665], [-0.747, 1.141, -15.658], [-3.358, 5.531, -14.831], [-0.566, 6.374, -14.828], [-2.173, 12.758, -14.811], [2.262, 7.173, -14.806], [-4.177, 8.764, -14.795], [-4.988, 11.984, -14.785], [0.248, 3.141, -14.788], [-1.365, 9.56, -14.783], [-6.967, 7.94, -14.779], [1.454, 10.376, -14.778], [-4.773, 5.12, -14.006], [0.848, 6.788, -14.0], [0.045, 9.969, -13.988], [-1.964, 5.956, -13.953], [1.634, 3.575, -13.921], [-5.563, 8.332, -13.92], [-2.77, 9.175, -13.917], [-3.582, 12.388, -13.912], [-1.157, 2.739, -13.909], [3.669, 7.542, -13.907], [-3.753, 7.111, -13.188], [-0.169, 4.812, -13.174], [2.576, 5.577, -13.111], [-4.656, 10.354, -13.084], [-1.744, 11.159, -13.09], [1.839, 8.779, -13.084], [-2.473, 14.343, -13.089], [0.722, 1.541, -13.073], [-0.908, 7.929, -13.072], [-3.015, 3.99, -13.069], [-3.63, 12.363, -11.722], [-3.029, 8.978, -11.695], [-4.306, 15.555, -11.688], [-0.874, 2.935, -11.67], [0.039, 9.982, -11.537], [-4.033, 5.605, -11.204], [-0.016, 6.333, -11.175], [-6.021, 10.03, -10.44], [-2.066, 13.919, -9.973], [2.037, 6.174, -9.95], [-2.032, 6.017, -9.82], [-1.746, 9.928, -9.808], [1.787, 10.13, -9.792], [-5.995, 11.991, -8.748], [-6.034, 8.078, -8.737], [-2.041, 11.973, -8.487], [2.045, 8.099, -8.46], [-1.985, 7.988, -8.387], [-2.04, 4.051, -8.382], [0.081, 3.986, -7.158], [-4.095, 8.056, -7.146], [-4.091, 12.002, -7.14], [-7.938, 8.057, -7.13], [-0.042, 12.062, -7.019], [0.032, 8.004, -7.018], [0.03, 2.01, -5.692], [0.024, 5.969, -5.681], [-0.002, 10.033, -5.65], [-4.037, 6.068, -5.679], [-4.042, 10.031, -5.688], [-4.012, 14.043, -5.734], [-2.007, 14.048, -4.257], [-6.021, 10.034, -4.257], [2.007, 6.021, -4.257], [-2.007, 2.007, -4.257], [-2.007, 6.021, -4.257], [-2.007, 10.034, -4.257], [-6.021, 8.028, -2.838], [2.007, 4.014, -2.838], [2.007, 8.028, -2.838], [-2.007, 4.014, -2.838], [-2.007, 8.028, -2.838], [-2.007, 12.041, -2.838], [-4.014, 4.014, -1.419], [-4.014, 8.028, -1.419], [-4.014, 12.041, -1.419], [0.0, 0.0, -1.419], [0.0, 4.014, -1.419], [0.0, 8.028, -1.419], [-4.014, 6.021, 0.0], [-4.014, 10.034, 0.0], [-4.014, 14.048, 0.0], [0.0, 2.007, 0.0], [0.0, 6.021, 0.0], [0.0, 10.034, 0.0], [2.007, 10.034, 1.419], [-2.007, 6.021, 1.419], [-2.007, 10.034, 1.419], [-6.021, 6.021, 1.419], [-6.021, 10.034, 1.419], [2.007, 6.021, 1.419], [-2.007, 4.014, 2.838], [-2.007, 8.028, 2.838], [-2.007, 12.041, 2.838], [-6.021, 8.028, 2.838], [2.007, 4.014, 2.838], [2.007, 8.028, 2.838], [0.0, 0.0, 4.257], [0.0, 4.014, 4.257], [0.0, 8.028, 4.257], [-4.014, 4.014, 4.257], [-4.014, 8.028, 4.257], [-4.014, 12.041, 4.257], [0.039, 2.008, 5.696], [0.024, 6.02, 5.674], [-0.025, 10.028, 5.71], [-4.036, 6.041, 5.686], [-4.03, 10.015, 5.675], [-3.997, 14.05, 5.683], [-2.005, 6.057, 7.038], [-1.988, 2.008, 7.065], [2.034, 5.972, 7.092], [-2.068, 9.982, 7.121], [-6.029, 6.084, 7.137], [-5.981, 10.047, 7.149], [-1.978, 4.065, 8.426], [-2.061, 12.032, 8.455], [1.997, 7.996, 8.451], [-2.031, 7.962, 8.609], [-5.941, 12.032, 8.616], [-6.028, 8.106, 8.676], [-0.001, 11.866, 9.737], [-0.012, 4.088, 9.89], [0.059, 7.868, 9.958], [3.89, 8.129, 9.975], [-3.92, 12.467, 10.029], [-4.028, 7.585, 10.052], [0.255, 9.963, 11.211], [-4.538, 5.562, 11.269], [-0.757, 2.144, 11.356], [0.539, 5.926, 11.415], [-3.978, 14.421, 11.736], [-6.064, 10.401, 12.014], [-3.065, 11.187, 12.02], [-2.395, 7.962, 12.104], [-2.182, 13.278, 13.347], [-5.077, 12.497, 13.355], [2.142, 7.513, 13.375], [0.114, 3.658, 13.388], [-7.119, 8.395, 13.382], [-1.334, 9.985, 13.395], [-2.6, 2.725, 13.407], [-4.246, 9.214, 13.417], [-0.628, 6.746, 13.474], [-3.441, 5.981, 13.475], [-6.077, 10.428, 14.203], [-5.256, 7.232, 14.212], [-3.235, 11.244, 14.214], [-1.646, 4.775, 14.235], [-0.406, 11.993, 14.238], [0.386, 8.75, 14.265], [-2.447, 8.012, 14.272], [-0.85, 1.535, 14.284], [-4.052, 14.434, 14.291], [1.171, 5.576, 14.318], [-4.652, 10.835, 15.062], [-1.823, 11.618, 15.08], [0.555, 1.976, 15.088], [-6.645, 6.809, 15.095], [-3.034, 4.361, 15.12], [-3.865, 7.615, 15.113], [1.774, 9.164, 15.126], [-1.026, 8.4, 15.124], [2.576, 5.988, 15.131], [-0.246, 5.174, 15.139], [-3.63, 12.832, 15.965], [-2.836, 9.621, 15.967], [-5.658, 8.815, 15.972], [1.565, 3.985, 15.98], [-1.244, 3.16, 15.991], [-4.842, 5.594, 15.989], [-0.022, 10.396, 15.993], [-2.047, 6.384, 15.998], [3.578, 7.987, 15.997], [0.769, 7.176, 16.015], [-1.834, 11.612, 16.862], [-1.039, 8.399, 16.885], [-0.239, 5.171, 16.898], [2.581, 5.982, 16.897], [-4.646, 10.818, 16.849], [-3.849, 7.611, 16.874], [-3.04, 4.375, 16.886], [1.772, 9.187, 16.896], [0.572, 1.975, 16.871], [-6.649, 6.801, 16.877], [-3.243, 11.215, 17.737], [-2.446, 8.005, 17.753], [-1.641, 4.775, 17.764], [1.171, 5.578, 17.761], [-6.049, 10.41, 17.741], [-5.249, 7.204, 17.752], [-0.434, 12.007, 17.75], [0.366, 8.794, 17.763], [-0.832, 1.568, 17.755], [-4.039, 14.418, 17.755], [-4.245, 9.21, 18.613], [-3.444, 5.992, 18.616], [-2.642, 2.772, 18.622], [0.169, 3.575, 18.621], [-7.05, 8.401, 18.617], [-2.233, 13.219, 18.614], [-1.438, 10.006, 18.616], [-0.64, 6.789, 18.62], [2.176, 7.591, 18.624], [-5.044, 12.413, 18.618], [-3.243, 11.209, 19.491], [-2.444, 8.0, 19.498], [-1.64, 4.779, 19.502], [1.173, 5.584, 19.502], [-6.048, 10.405, 19.493], [-5.248, 7.198, 19.498], [-0.435, 12.007, 19.496], [0.367, 8.797, 19.504], [-0.832, 1.57, 19.501], [-4.04, 14.419, 19.5], [-4.646, 10.807, 20.377], [-3.846, 7.598, 20.38], [-3.045, 4.378, 20.378], [-0.233, 5.183, 20.374], [0.575, 1.974, 20.377], [-6.65, 6.795, 20.379], [-1.84, 11.608, 20.375], [-1.039, 8.398, 20.379], [1.775, 9.197, 20.383], [2.581, 5.99, 20.377], [-5.646, 8.801, 21.259], [-4.846, 5.587, 21.255], [-0.035, 10.401, 21.256], [-1.232, 3.174, 21.254], [3.587, 8.0, 21.257], [-3.64, 12.816, 21.255], [-2.843, 9.604, 21.257], [-2.041, 6.39, 21.252], [0.769, 7.196, 21.254], [1.579, 3.983, 21.254], [-4.645, 10.806, 22.126], [-3.845, 7.594, 22.128], [-3.044, 4.373, 22.119], [-0.231, 5.184, 22.111], [0.577, 1.973, 22.124], [-6.647, 6.794, 22.124], [-1.843, 11.605, 22.121], [-1.039, 8.399, 22.124], [1.776, 9.199, 22.132], [2.582, 5.997, 22.12], [-6.051, 10.402, 23.005], [-5.249, 7.189, 23.01], [-0.442, 12.0, 22.993], [-1.633, 4.776, 22.977], [-0.823, 1.574, 23.004], [-4.034, 14.427, 22.995], [-3.242, 11.21, 23.007], [-2.44, 7.999, 23.003], [0.361, 8.797, 23.002], [1.171, 5.595, 22.979]]}, "structure_relaxed_in_r2scan": {"lattice_angstrom": [[4.014, 8.028, 0.0], [-8.028, 8.028, 0.0], [1.744, -0.798, 39.556]], "species": ["Ti", "Ti", "Ti", "Ti", "Ti", "Ti", "Ti", "Ti", "Ti", "Ti", "B", "B", "B", "B", "B", "B", "B", "B", "B", "B", "B", "B", "B", "B", "B", "B", "B", "B", "B", "B", "Ti", "Ti", "Ti", "Ti", "Ti", "Ti", "Ti", "Ti", "Ti", "Ti", "As", "As", "As", "As", "As", "As", "As", "Al", "Al", "Al", "Al", "Al", "Al", "As", "As", "As", "As", "As", "As", "Al", "Al", "Al", "Al", "Al", "Al", "As", "As", "As", "As", "As", "As", "Al", "Al", "Al", "Al", "Al", "Al", "As", "As", "As", "As", "As", "As", "Al", "Al", "Al", "Al", "Al", "Al", "As", "As", "As", "As", "As", "As", "Al", "Al", "Al", "Al", "Al", "Al", "As", "As", "As", "As", "As", "As", "Al", "Al", "Al", "Al", "Al", "Al", "As", "As", "As", "As", "As", "As", "Al", "Al", "Al", "Al", "Al", "Al", "As", "As", "As", "As", "As", "As", "Al", "Al", "Al", "Al", "Al", "Al", "As", "As", "As", "As", "As", "As", "As", "As", "Ti", "Ti", "Ti", "Ti", "Ti", "Ti", "Ti", "Ti", "Ti", "Ti", "B", "B", "B", "B", "B", "B", "B", "B", "B", "B", "B", "B", "B", "B", "B", "B", "B", "B", "B", "B", "Ti", "Ti", "Ti", "Ti", "Ti", "Ti", "Ti", "Ti", "Ti", "Ti", "B", "B", "B", "B", "B", "B", "B", "B", "B", "B", "B", "B", "B", "B", "B", "B", "B", "B", "B", "B", "Ti", "Ti", "Ti", "Ti", "Ti", "Ti", "Ti", "Ti", "Ti", "Ti", "B", "B", "B", "B", "B", "B", "B", "B", "B", "B", "B", "B", "B", "B", "B", "B", "B", "B", "B", "B", "Ti", "Ti", "Ti", "Ti", "Ti", "Ti", "Ti", "Ti", "Ti", "Ti", "B", "B", "B", "B", "B", "B", "B", "B", "B", "B", "B", "B", "B", "B", "B", "B", "B", "B", "B", "B"], "cartesian_positions_angstrom": [[1.237, 5.17, -15.689], [-5.178, 6.746, -15.69], [-2.369, 7.56, -15.687], [-1.573, 4.357, -15.685], [-0.369, 11.567, -15.697], [0.441, 8.376, -15.695], [-5.985, 9.971, -15.68], [-3.179, 10.771, -15.67], [-3.977, 13.986, -15.655], [-0.763, 1.145, -15.667], [-3.374, 5.538, -14.821], [-0.567, 6.379, -14.82], [-2.178, 12.762, -14.815], [2.25, 7.182, -14.813], [-4.177, 8.767, -14.796], [-4.996, 11.984, -14.792], [0.234, 3.15, -14.792], [-1.37, 9.56, -14.8], [-6.974, 7.956, -14.788], [1.443, 10.385, -14.797], [-4.785, 5.107, -13.986], [0.845, 6.808, -13.982], [0.037, 9.972, -14.01], [-1.971, 5.961, -13.954], [1.625, 3.58, -13.924], [-5.568, 8.337, -13.925], [-2.772, 9.178, -13.91], [-3.585, 12.38, -13.917], [-1.171, 2.743, -13.906], [3.656, 7.56, -13.911], [-3.755, 7.112, -13.179], [-0.186, 4.811, -13.172], [2.585, 5.58, -13.122], [-4.657, 10.357, -13.096], [-1.75, 11.148, -13.125], [1.822, 8.797, -13.12], [-2.505, 14.357, -13.106], [0.71, 1.557, -13.09], [-0.898, 7.941, -13.064], [-3.047, 3.985, -13.061], [-3.598, 12.376, -11.755], [-3.073, 8.964, -11.684], [-4.352, 15.578, -11.732], [-0.856, 2.957, -11.664], [0.031, 9.987, -11.48], [-3.938, 5.626, -11.148], [-0.053, 6.317, -11.145], [-6.012, 10.028, -10.458], [-1.976, 13.92, -9.97], [1.993, 6.156, -9.951], [-2.001, 6.013, -9.716], [-1.767, 9.908, -9.826], [1.8, 10.147, -9.805], [-6.001, 11.989, -8.74], [-6.018, 8.074, -8.736], [-2.057, 11.965, -8.499], [2.068, 8.097, -8.478], [-1.98, 8.014, -8.336], [-2.025, 4.019, -8.327], [0.098, 3.976, -7.131], [-4.097, 8.059, -7.128], [-4.094, 12.008, -7.143], [-7.927, 8.048, -7.139], [-0.061, 12.049, -7.024], [0.062, 8.014, -7.02], [0.031, 1.995, -5.68], [0.028, 5.975, -5.674], [-0.0, 10.033, -5.639], [-4.04, 6.06, -5.675], [-4.041, 10.04, -5.678], [-4.012, 14.043, -5.725], [-2.007, 14.048, -4.257], [-6.021, 10.034, -4.257], [2.007, 6.021, -4.257], [-2.007, 2.007, -4.257], [-2.007, 6.021, -4.257], [-2.007, 10.034, -4.257], [-6.021, 8.028, -2.838], [2.007, 4.014, -2.838], [2.007, 8.028, -2.838], [-2.007, 4.014, -2.838], [-2.007, 8.028, -2.838], [-2.007, 12.041, -2.838], [-4.014, 4.014, -1.419], [-4.014, 8.028, -1.419], [-4.014, 12.041, -1.419], [0.0, 0.0, -1.419], [0.0, 4.014, -1.419], [0.0, 8.028, -1.419], [-4.014, 6.021, 0.0], [-4.014, 10.034, 0.0], [-4.014, 14.048, 0.0], [0.0, 2.007, 0.0], [0.0, 6.021, 0.0], [0.0, 10.034, 0.0], [2.007, 10.034, 1.419], [-2.007, 6.021, 1.419], [-2.007, 10.034, 1.419], [-6.021, 6.021, 1.419], [-6.021, 10.034, 1.419], [2.007, 6.021, 1.419], [-2.007, 4.014, 2.838], [-2.007, 8.028, 2.838], [-2.007, 12.041, 2.838], [-6.021, 8.028, 2.838], [2.007, 4.014, 2.838], [2.007, 8.028, 2.838], [0.0, 0.0, 4.257], [0.0, 4.014, 4.257], [0.0, 8.028, 4.257], [-4.014, 4.014, 4.257], [-4.014, 8.028, 4.257], [-4.014, 12.041, 4.257], [0.041, 2.024, 5.68], [0.015, 6.029, 5.672], [-0.033, 10.044, 5.695], [-4.049, 6.047, 5.674], [-4.048, 10.029, 5.657], [-4.008, 14.056, 5.676], [-2.022, 6.105, 7.04], [-1.987, 2.076, 7.047], [2.025, 6.014, 7.104], [-2.086, 10.036, 7.095], [-6.042, 6.109, 7.133], [-5.992, 10.095, 7.149], [-1.962, 4.123, 8.42], [-2.053, 12.068, 8.452], [1.986, 8.074, 8.404], [-2.087, 8.042, 8.573], [-5.938, 12.075, 8.635], [-6.078, 8.148, 8.644], [0.02, 11.949, 9.759], [-0.007, 4.183, 9.934], [0.027, 7.979, 9.875], [3.846, 8.189, 9.974], [-3.896, 12.49, 10.055], [-4.082, 7.635, 10.025], [0.232, 10.023, 11.179], [-4.596, 5.651, 11.25], [-0.822, 2.233, 11.308], [0.514, 6.112, 11.325], [-4.023, 14.431, 11.687], [-6.07, 10.371, 12.06], [-3.034, 11.16, 12.032], [-2.397, 7.888, 12.132], [-2.188, 13.275, 13.354], [-5.045, 12.457, 13.401], [2.15, 7.421, 13.395], [0.112, 3.58, 13.429], [-7.109, 8.316, 13.412], [-1.313, 9.951, 13.398], [-2.595, 2.678, 13.425], [-4.228, 9.175, 13.44], [-0.621, 6.705, 13.485], [-3.441, 5.944, 13.482], [-6.069, 10.377, 14.217], [-5.251, 7.199, 14.242], [-3.229, 11.205, 14.22], [-1.64, 4.737, 14.246], [-0.4, 11.964, 14.239], [0.4, 8.704, 14.259], [-2.436, 7.975, 14.268], [-0.834, 1.473, 14.282], [-4.043, 14.386, 14.327], [1.184, 5.516, 14.296], [-4.646, 10.794, 15.081], [-1.817, 11.59, 15.088], [0.566, 1.926, 15.106], [-6.642, 6.767, 15.126], [-3.029, 4.328, 15.125], [-3.848, 7.573, 15.125], [1.784, 9.125, 15.132], [-1.016, 8.365, 15.129], [2.58, 5.948, 15.15], [-0.232, 5.134, 15.144], [-3.63, 12.796, 15.99], [-2.828, 9.581, 15.978], [-5.651, 8.763, 15.99], [1.574, 3.954, 15.998], [-1.232, 3.126, 16.002], [-4.84, 5.553, 15.996], [-0.012, 10.364, 15.991], [-2.037, 6.341, 16.012], [3.582, 7.947, 16.014], [0.779, 7.143, 16.016], [-1.83, 11.578, 16.859], [-1.033, 8.366, 16.878], [-0.23, 5.139, 16.891], [2.584, 5.947, 16.899], [-4.64, 10.78, 16.85], [-3.839, 7.574, 16.875], [-3.035, 4.343, 16.882], [1.779, 9.155, 16.89], [0.58, 1.938, 16.873], [-6.642, 6.762, 16.887], [-3.238, 11.184, 17.741], [-2.436, 7.97, 17.755], [-1.632, 4.741, 17.764], [1.177, 5.55, 17.766], [-6.043, 10.375, 17.747], [-5.241, 7.165, 17.758], [-0.43, 11.975, 17.751], [0.373, 8.763, 17.761], [-0.826, 1.534, 17.756], [-4.037, 14.388, 17.763], [-4.239, 9.175, 18.618], [-3.437, 5.957, 18.621], [-2.636, 2.745, 18.623], [0.175, 3.544, 18.626], [-7.044, 8.371, 18.626], [-2.23, 13.186, 18.618], [-1.434, 9.974, 18.616], [-0.632, 6.758, 18.624], [2.18, 7.561, 18.631], [-5.043, 12.382, 18.624], [-3.238, 11.179, 19.49], [-2.437, 7.969, 19.497], [-1.633, 4.751, 19.5], [1.178, 5.556, 19.502], [-6.043, 10.376, 19.494], [-5.241, 7.167, 19.499], [-0.43, 11.978, 19.495], [0.372, 8.769, 19.5], [-0.828, 1.542, 19.499], [-4.037, 14.389, 19.502], [-4.64, 10.777, 20.375], [-3.84, 7.568, 20.378], [-3.04, 4.352, 20.374], [-0.228, 5.156, 20.373], [0.579, 1.946, 20.373], [-6.645, 6.765, 20.376], [-1.836, 11.581, 20.372], [-1.033, 8.37, 20.374], [1.779, 9.171, 20.377], [2.585, 5.961, 20.376], [-5.642, 8.772, 21.254], [-4.843, 5.559, 21.253], [-0.032, 10.374, 21.246], [-1.228, 3.149, 21.248], [3.591, 7.971, 21.248], [-3.638, 12.786, 21.253], [-2.839, 9.575, 21.254], [-2.034, 6.361, 21.248], [0.772, 7.168, 21.248], [1.58, 3.955, 21.25], [-4.644, 10.782, 22.121], [-3.839, 7.566, 22.123], [-3.04, 4.348, 22.113], [-0.227, 5.158, 22.111], [0.579, 1.949, 22.115], [-6.644, 6.769, 22.117], [-1.837, 11.578, 22.114], [-1.033, 8.37, 22.114], [1.78, 9.173, 22.122], [2.585, 5.97, 22.115], [-6.05, 10.376, 23.004], [-5.245, 7.162, 23.006], [-0.438, 11.974, 22.99], [-1.631, 4.75, 22.982], [-0.819, 1.549, 22.993], [-4.03, 14.401, 22.992], [-3.238, 11.185, 23.002], [-2.433, 7.972, 23.002], [0.364, 8.771, 22.992], [1.176, 5.569, 22.982]]}}, {"contact_face": "(10-10)", "contact_strains_percent": [4.9, -1.5], "area_angstrom2": 80.6, "formula": "Al40As45B80Ti48", "electron_barrier_eV": 0.7, "hole_barrier_eV": 1.29, "interface_energy_J_per_m2": 2.67, "rough_electron_barriers_at_the_semiconductors_upper_and_lower_faces_from_the_field_in_its_middle_eV": [0.63, 0.77], "k_mesh": [4, 4, 1], "largest_force_eV_per_angstrom": 0.043, "relaxation_settled": true, "thickest_mixed_layer_angstrom": 0.0, "contact_atoms": 128, "contact_atoms_over_3.6_angstrom_from_the_semiconductors": 88, "structure_from_the_learned_potential": {"lattice_angstrom": [[4.014, 8.028, 0.0], [-8.028, 4.014, 0.0], [2.493, 2.398, 38.848]], "species": ["Ti", "Ti", "Ti", "Ti", "Ti", "Ti", "Ti", "Ti", "B", "B", "B", "B", "B", "B", "B", "B", "B", "B", "B", "B", "B", "B", "B", "B", "Ti", "Ti", "Ti", "Ti", "Ti", "Ti", "Ti", "Ti", "As", "As", "As", "As", "As", "Al", "Al", "Al", "Al", "Al", "As", "As", "As", "As", "As", "Al", "Al", "Al", "Al", "Al", "As", "As", "As", "As", "As", "Al", "Al", "Al", "Al", "Al", "As", "As", "As", "As", "As", "Al", "Al", "Al", "Al", "Al", "As", "As", "As", "As", "As", "Al", "Al", "Al", "Al", "Al", "As", "As", "As", "As", "As", "Al", "Al", "Al", "Al", "Al", "As", "As", "As", "As", "As", "Al", "Al", "Al", "Al", "Al", "As", "As", "As", "As", "As", "Al", "Al", "Al", "Al", "Al", "As", "As", "As", "As", "As", "Ti", "Ti", "Ti", "Ti", "Ti", "Ti", "Ti", "Ti", "B", "B", "B", "B", "B", "B", "B", "B", "B", "B", "B", "B", "B", "B", "B", "B", "Ti", "Ti", "Ti", "Ti", "Ti", "Ti", "Ti", "Ti", "B", "B", "B", "B", "B", "B", "B", "B", "B", "B", "B", "B", "B", "B", "B", "B", "Ti", "Ti", "Ti", "Ti", "Ti", "Ti", "Ti", "Ti", "B", "B", "B", "B", "B", "B", "B", "B", "B", "B", "B", "B", "B", "B", "B", "B", "Ti", "Ti", "Ti", "Ti", "Ti", "Ti", "Ti", "Ti", "B", "B", "B", "B", "B", "B", "B", "B", "B", "B", "B", "B", "B", "B", "B", "B"], "cartesian_positions_angstrom": [[-5.663, 6.165, -15.394], [1.35, 5.17, -15.392], [-1.655, 4.166, -15.388], [-4.659, 3.158, -15.386], [-2.668, 7.175, -15.378], [0.346, 8.188, -15.379], [-0.645, 1.153, -15.372], [-3.668, 10.183, -15.371], [0.369, 3.15, -14.526], [-0.674, 6.195, -14.52], [-3.66, 5.17, -14.515], [-6.658, 4.16, -14.504], [-1.663, 9.18, -14.502], [-4.678, 8.16, -14.498], [2.352, 7.192, -14.494], [-2.657, 2.16, -14.492], [-0.153, 9.691, -13.7], [0.846, 6.683, -13.666], [-1.144, 2.643, -13.665], [-3.186, 8.674, -13.656], [-2.162, 5.677, -13.655], [-4.16, 11.691, -13.645], [-5.154, 4.652, -13.647], [-6.168, 7.677, -13.648], [-0.16, 4.677, -12.927], [2.815, 5.676, -12.851], [-3.129, 3.703, -12.84], [-2.144, 10.664, -12.823], [-7.076, 5.69, -12.818], [-1.18, 7.701, -12.806], [1.844, 8.695, -12.774], [-4.214, 6.575, -12.735], [-0.908, 2.835, -11.489], [-3.346, 8.615, -11.483], [-4.052, 11.734, -11.476], [0.65, 6.542, -11.479], [-0.139, 9.9, -11.316], [-5.633, 6.003, -10.249], [-2.792, 6.038, -10.212], [2.486, 6.065, -9.912], [-2.013, 9.942, -9.713], [-2.315, 2.033, -9.659], [-5.966, 7.976, -8.644], [-6.0, 4.092, -8.575], [-2.087, 4.176, -8.552], [-2.021, 7.828, -8.513], [2.037, 7.999, -8.426], [0.016, 4.041, -7.212], [-4.037, 8.012, -7.094], [-4.035, 4.029, -7.069], [-0.022, 7.945, -7.069], [-7.967, 4.072, -7.064], [-0.008, 10.006, -5.704], [-4.028, 6.026, -5.657], [-4.005, 10.046, -5.7], [0.007, 2.071, -5.704], [0.008, 5.964, -5.676], [2.007, 6.021, -4.257], [-2.007, 2.007, -4.257], [-2.007, 6.021, -4.257], [-2.007, 10.034, -4.257], [-6.021, 6.021, -4.257], [2.007, 8.028, -2.838], [-2.007, 4.014, -2.838], [-2.007, 8.028, -2.838], [-6.021, 4.014, -2.838], [2.007, 4.014, -2.838], [-4.014, 8.028, -1.419], [4.014, 8.028, -1.419], [0.0, 4.014, -1.419], [0.0, 8.028, -1.419], [-4.014, 4.014, -1.419], [-4.014, 10.034, 0.0], [0.0, 2.007, 0.0], [0.0, 6.021, 0.0], [-4.014, 2.007, 0.0], [-4.014, 6.021, 0.0], [-2.007, 6.021, 1.419], [-2.007, 10.034, 1.419], [-6.021, 6.021, 1.419], [2.007, 6.021, 1.419], [-2.007, 2.007, 1.419], [-2.007, 8.028, 2.838], [-6.021, 4.014, 2.838], [2.007, 4.014, 2.838], [2.007, 8.028, 2.838], [-2.007, 4.014, 2.838], [0.0, 4.014, 4.257], [0.0, 8.028, 4.257], [-4.014, 4.014, 4.257], [-4.014, 8.028, 4.257], [0.0, 0.0, 4.257], [0.015, 6.043, 5.674], [-4.037, 1.997, 5.653], [-3.962, 6.019, 5.698], [-4.012, 10.036, 5.748], [-0.037, 1.995, 5.681], [-6.019, 5.97, 7.018], [-2.075, 1.98, 7.082], [-1.956, 9.986, 7.136], [-1.936, 6.092, 7.134], [1.964, 6.088, 7.144], [1.949, 3.959, 8.413], [-1.972, 4.018, 8.451], [-5.984, 3.995, 8.518], [1.855, 8.091, 8.634], [-1.895, 8.057, 8.7], [-4.098, 8.2, 9.78], [0.018, 3.409, 9.798], [-3.953, 4.547, 9.806], [-4.05, 11.898, 9.828], [0.017, 8.1, 10.446], [-4.821, 9.998, 11.271], [0.659, 1.569, 11.488], [-4.027, 6.458, 11.49], [-3.231, 3.14, 11.648], [-0.222, 4.932, 11.649], [-6.155, 7.56, 12.965], [0.935, 6.645, 12.987], [-5.22, 4.574, 12.993], [-3.179, 8.58, 13.004], [-4.142, 11.616, 13.037], [-1.156, 2.558, 13.048], [-0.215, 9.446, 13.051], [-2.206, 5.558, 13.059], [-2.172, 10.561, 13.818], [-0.15, 4.558, 13.839], [-3.208, 3.54, 13.844], [1.859, 8.575, 13.856], [-1.187, 7.549, 13.866], [-5.174, 9.572, 13.902], [-4.188, 6.577, 13.918], [-7.18, 5.562, 13.925], [1.348, 5.064, 14.69], [-4.699, 3.033, 14.694], [-1.678, 4.051, 14.695], [-5.684, 6.071, 14.707], [-3.67, 10.075, 14.71], [-2.683, 7.069, 14.725], [-0.67, 1.053, 14.731], [0.343, 8.05, 14.74], [0.339, 3.055, 15.583], [-3.688, 5.057, 15.582], [-0.668, 6.054, 15.583], [-2.682, 2.044, 15.586], [-6.686, 4.054, 15.593], [-4.683, 8.072, 15.597], [2.352, 7.062, 15.598], [-1.677, 9.064, 15.603], [0.337, 8.061, 16.494], [1.333, 5.059, 16.476], [-3.674, 10.075, 16.488], [-2.676, 7.064, 16.492], [-1.676, 4.052, 16.472], [-0.669, 1.045, 16.493], [-5.686, 6.063, 16.488], [-4.684, 3.045, 16.474], [-1.171, 7.562, 17.351], [-0.17, 4.556, 17.343], [-5.186, 9.574, 17.345], [-4.183, 6.563, 17.35], [-3.18, 3.55, 17.342], [1.84, 8.569, 17.353], [-7.191, 5.56, 17.349], [-2.173, 10.576, 17.348], [-2.175, 5.556, 18.215], [-1.171, 2.551, 18.216], [-6.188, 7.567, 18.214], [-5.184, 4.557, 18.216], [-0.166, 9.573, 18.22], [0.837, 6.56, 18.221], [-4.179, 11.58, 18.221], [-3.177, 8.569, 18.22], [-1.17, 7.564, 19.097], [-0.168, 4.554, 19.093], [-5.184, 9.572, 19.094], [-4.182, 6.561, 19.097], [-3.179, 3.552, 19.093], [1.84, 8.57, 19.098], [-7.191, 5.56, 19.097], [-2.173, 10.577, 19.095], [-2.676, 7.062, 19.962], [-1.673, 4.054, 19.962], [1.338, 5.056, 19.96], [-5.688, 6.06, 19.965], [-4.684, 3.051, 19.962], [0.334, 8.068, 19.962], [-0.668, 1.046, 19.964], [-3.678, 10.074, 19.962], [-3.681, 5.055, 20.838], [-2.676, 2.051, 20.836], [0.336, 3.052, 20.841], [-6.69, 4.055, 20.842], [-1.672, 9.071, 20.834], [-0.666, 6.06, 20.837], [2.342, 7.066, 20.837], [-4.682, 8.065, 20.834], [-2.675, 7.062, 21.708], [-1.672, 4.054, 21.712], [1.34, 5.054, 21.707], [-5.686, 6.061, 21.713], [-4.685, 3.048, 21.71], [0.334, 8.071, 21.707], [-0.669, 1.049, 21.711], [-3.676, 10.071, 21.707], [-4.18, 6.56, 22.576], [-3.184, 3.549, 22.575], [-0.16, 4.555, 22.576], [-7.193, 5.566, 22.582], [-2.173, 10.57, 22.577], [-1.17, 7.569, 22.565], [1.836, 8.58, 22.566], [-5.18, 9.565, 22.564]]}, "structure_relaxed_in_r2scan": {"lattice_angstrom": [[4.014, 8.028, 0.0], [-8.028, 4.014, 0.0], [2.475, 2.392, 38.844]], "species": ["Ti", "Ti", "Ti", "Ti", "Ti", "Ti", "Ti", "Ti", "B", "B", "B", "B", "B", "B", "B", "B", "B", "B", "B", "B", "B", "B", "B", "B", "Ti", "Ti", "Ti", "Ti", "Ti", "Ti", "Ti", "Ti", "As", "As", "As", "As", "As", "Al", "Al", "Al", "Al", "Al", "As", "As", "As", "As", "As", "Al", "Al", "Al", "Al", "Al", "As", "As", "As", "As", "As", "Al", "Al", "Al", "Al", "Al", "As", "As", "As", "As", "As", "Al", "Al", "Al", "Al", "Al", "As", "As", "As", "As", "As", "Al", "Al", "Al", "Al", "Al", "As", "As", "As", "As", "As", "Al", "Al", "Al", "Al", "Al", "As", "As", "As", "As", "As", "Al", "Al", "Al", "Al", "Al", "As", "As", "As", "As", "As", "Al", "Al", "Al", "Al", "Al", "As", "As", "As", "As", "As", "Ti", "Ti", "Ti", "Ti", "Ti", "Ti", "Ti", "Ti", "B", "B", "B", "B", "B", "B", "B", "B", "B", "B", "B", "B", "B", "B", "B", "B", "Ti", "Ti", "Ti", "Ti", "Ti", "Ti", "Ti", "Ti", "B", "B", "B", "B", "B", "B", "B", "B", "B", "B", "B", "B", "B", "B", "B", "B", "Ti", "Ti", "Ti", "Ti", "Ti", "Ti", "Ti", "Ti", "B", "B", "B", "B", "B", "B", "B", "B", "B", "B", "B", "B", "B", "B", "B", "B", "Ti", "Ti", "Ti", "Ti", "Ti", "Ti", "Ti", "Ti", "B", "B", "B", "B", "B", "B", "B", "B", "B", "B", "B", "B", "B", "B", "B", "B"], "cartesian_positions_angstrom": [[-5.654, 6.159, -15.374], [1.36, 5.162, -15.372], [-1.654, 4.158, -15.369], [-4.653, 3.153, -15.371], [-2.661, 7.167, -15.364], [0.359, 8.179, -15.374], [-0.636, 1.149, -15.358], [-3.652, 10.174, -15.35], [0.369, 3.144, -14.509], [-0.658, 6.195, -14.506], [-3.656, 5.165, -14.498], [-6.651, 4.157, -14.493], [-1.647, 9.17, -14.501], [-4.665, 8.15, -14.483], [2.364, 7.183, -14.482], [-2.649, 2.148, -14.481], [-0.143, 9.665, -13.706], [0.858, 6.681, -13.661], [-1.137, 2.632, -13.65], [-3.166, 8.667, -13.652], [-2.149, 5.674, -13.64], [-4.142, 11.683, -13.636], [-5.143, 4.637, -13.649], [-6.17, 7.673, -13.647], [-0.164, 4.679, -12.904], [2.82, 5.664, -12.813], [-3.136, 3.686, -12.834], [-2.129, 10.648, -12.798], [-7.064, 5.701, -12.803], [-1.155, 7.702, -12.813], [1.867, 8.677, -12.761], [-4.222, 6.56, -12.73], [-0.916, 2.835, -11.481], [-3.326, 8.559, -11.496], [-4.036, 11.708, -11.48], [0.702, 6.557, -11.498], [-0.151, 9.892, -11.302], [-5.652, 6.004, -10.271], [-2.767, 6.035, -10.173], [2.51, 6.019, -9.883], [-2.134, 10.023, -9.79], [-2.332, 2.047, -9.654], [-5.992, 7.953, -8.622], [-6.008, 4.12, -8.564], [-2.082, 4.177, -8.518], [-2.026, 7.896, -8.531], [2.034, 7.995, -8.443], [0.018, 4.033, -7.185], [-4.04, 8.015, -7.108], [-4.051, 4.034, -7.066], [-0.027, 7.963, -7.084], [-7.976, 4.075, -7.071], [-0.007, 10.014, -5.695], [-4.025, 6.034, -5.649], [-4.006, 10.047, -5.695], [0.001, 2.063, -5.682], [0.006, 5.98, -5.672], [2.007, 6.021, -4.257], [-2.007, 2.007, -4.257], [-2.007, 6.021, -4.257], [-2.007, 10.034, -4.257], [-6.021, 6.021, -4.257], [2.007, 8.028, -2.838], [-2.007, 4.014, -2.838], [-2.007, 8.028, -2.838], [-6.021, 4.014, -2.838], [2.007, 4.014, -2.838], [-4.014, 8.028, -1.419], [4.014, 8.028, -1.419], [0.0, 4.014, -1.419], [0.0, 8.028, -1.419], [-4.014, 4.014, -1.419], [-4.014, 10.034, 0.0], [0.0, 2.007, 0.0], [0.0, 6.021, 0.0], [-4.014, 2.007, 0.0], [-4.014, 6.021, 0.0], [-2.007, 6.021, 1.419], [-2.007, 10.034, 1.419], [-6.021, 6.021, 1.419], [2.007, 6.021, 1.419], [-2.007, 2.007, 1.419], [-2.007, 8.028, 2.838], [-6.021, 4.014, 2.838], [2.007, 4.014, 2.838], [2.007, 8.028, 2.838], [-2.007, 4.014, 2.838], [0.0, 4.014, 4.257], [0.0, 8.028, 4.257], [-4.014, 4.014, 4.257], [-4.014, 8.028, 4.257], [0.0, 0.0, 4.257], [0.019, 6.044, 5.66], [-4.027, 2.003, 5.633], [-3.942, 6.025, 5.681], [-3.999, 10.038, 5.732], [-0.026, 1.999, 5.668], [-5.998, 5.992, 6.999], [-2.069, 2.013, 7.068], [-1.941, 9.991, 7.124], [-1.922, 6.11, 7.139], [1.974, 6.099, 7.125], [1.968, 3.981, 8.389], [-1.939, 4.036, 8.45], [-5.923, 4.015, 8.467], [1.886, 8.119, 8.584], [-1.862, 8.075, 8.691], [-4.073, 8.21, 9.758], [0.055, 3.387, 9.791], [-3.921, 4.559, 9.797], [-3.991, 11.961, 9.749], [0.096, 8.126, 10.428], [-4.694, 10.084, 11.13], [0.621, 1.58, 11.477], [-4.036, 6.445, 11.442], [-3.257, 3.143, 11.671], [-0.193, 4.895, 11.678], [-6.175, 7.493, 13.013], [0.941, 6.626, 13.002], [-5.247, 4.588, 13.024], [-3.253, 8.567, 13.013], [-4.142, 11.582, 13.062], [-1.173, 2.514, 13.056], [-0.227, 9.446, 13.074], [-2.235, 5.578, 13.057], [-2.191, 10.548, 13.853], [-0.167, 4.529, 13.847], [-3.231, 3.554, 13.845], [1.846, 8.562, 13.87], [-1.205, 7.534, 13.871], [-5.187, 9.531, 13.921], [-4.214, 6.573, 13.969], [-7.186, 5.539, 13.963], [1.335, 5.046, 14.714], [-4.717, 3.028, 14.712], [-1.694, 4.042, 14.702], [-5.698, 6.051, 14.759], [-3.69, 10.052, 14.735], [-2.704, 7.063, 14.741], [-0.674, 1.034, 14.748], [0.325, 8.031, 14.738], [0.333, 3.032, 15.605], [-3.705, 5.053, 15.604], [-0.682, 6.049, 15.59], [-2.696, 2.025, 15.591], [-6.699, 4.04, 15.62], [-4.702, 8.052, 15.63], [2.337, 7.05, 15.612], [-1.692, 9.045, 15.611], [0.325, 8.049, 16.496], [1.317, 5.042, 16.489], [-3.686, 10.057, 16.502], [-2.685, 7.052, 16.507], [-1.688, 4.042, 16.477], [-0.682, 1.031, 16.508], [-5.7, 6.047, 16.519], [-4.693, 3.036, 16.484], [-1.183, 7.55, 17.361], [-0.181, 4.544, 17.35], [-5.198, 9.558, 17.36], [-4.193, 6.552, 17.37], [-3.191, 3.54, 17.35], [1.83, 8.552, 17.362], [-7.204, 5.546, 17.37], [-2.183, 10.56, 17.359], [-2.184, 5.546, 18.23], [-1.185, 2.536, 18.225], [-6.202, 7.555, 18.237], [-5.193, 4.541, 18.234], [-0.178, 9.56, 18.226], [0.825, 6.549, 18.23], [-4.193, 11.567, 18.236], [-3.185, 8.556, 18.24], [-1.179, 7.551, 19.111], [-0.179, 4.544, 19.107], [-5.196, 9.562, 19.111], [-4.19, 6.548, 19.116], [-3.188, 3.538, 19.106], [1.828, 8.559, 19.112], [-7.203, 5.548, 19.117], [-2.184, 10.564, 19.11], [-2.685, 7.05, 19.974], [-1.682, 4.042, 19.969], [1.328, 5.044, 19.972], [-5.695, 6.046, 19.978], [-4.694, 3.037, 19.972], [0.324, 8.055, 19.972], [-0.679, 1.031, 19.974], [-3.688, 10.063, 19.975], [-3.69, 5.042, 20.859], [-2.688, 2.036, 20.851], [0.326, 3.04, 20.857], [-6.7, 4.041, 20.863], [-1.683, 9.058, 20.854], [-0.673, 6.05, 20.856], [2.33, 7.052, 20.862], [-4.692, 8.055, 20.855], [-2.685, 7.05, 21.724], [-1.681, 4.043, 21.721], [1.329, 5.044, 21.722], [-5.694, 6.048, 21.73], [-4.694, 3.035, 21.722], [0.323, 8.062, 21.722], [-0.679, 1.039, 21.724], [-3.687, 10.059, 21.724], [-4.188, 6.546, 22.59], [-3.193, 3.536, 22.58], [-0.168, 4.539, 22.585], [-7.199, 5.554, 22.595], [-2.183, 10.562, 22.592], [-1.179, 7.554, 22.582], [1.828, 8.57, 22.579], [-5.194, 9.553, 22.582]]}}], "notes_on_the_results": {"notes": ["in cells 1, 2, 3 and 4 the two interfaces together are rich in the semiconductor's anions, as the search could choose among a face's endings and add atoms; a real contact with fewer to draw on could have another barrier", "the search could add or remove atoms at the chemical potentials given, as if from a reservoir, and the interface energy includes what that gained; had the two crystals been their only source, with pure elements left over, the same cells would give 4.32 J/m², or less if those elements reacted in turn"]}, "run_times": ["structure search with the learned potential PET-MAD, 8 runs (136 to 315 atoms): 474 to 1,193 s each on 16 vCPUs (AMD EPYC, Intel Xeon).", "r²SCAN relaxation in our DFT code, 3 runs (213 to 265 atoms): 248 to 467 s each on 16 vCPUs (AMD EPYC).", "r²SCAN single point in our DFT code (259 atoms): 878 s on 60 vCPUs (AMD EPYC).", "r²SCAN relaxation in our DFT code (315 atoms): 1,771 s on 60 vCPUs (Intel Xeon).", "r²SCAN single point in our DFT code, 3 runs (213 to 315 atoms): 215 to 398 s each on 60 vCPUs (AMD EPYC, Intel Xeon)."]}